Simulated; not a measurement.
{"series": "A free film of tetragonal (P4₂/nmc) HfO2 with (112) faces, 8 layers of cations thick, at its crystal's own lattice, with both faces ended alike", "what_changes": "the ending", "about": "These values are gathered from the members' own records, and the series may have further members that aren't given here. A pair of members is compared in the methods that have both. The methods disagree on it if two put it in opposite orders, each by more than any stated margin, and it's otherwise too close to tell if one is within that margin. Signs are counted likewise. A percentage is null where the mean size is within the margin. Agreement between methods doesn't show that they're right.", "quantities": [{"quantity": "the film's gap, in eV", "methods_and_checks": [{"for": ["bare"], "about": "Single points, in VASP unless another code is named, on r²SCAN+rVV10 structures that the learned potential PET-MAD searched, at 0 K with static nuclei. One-shot HSE06 is HSE06's energy and levels on r²SCAN+rVV10's orbitals, without self-consistency. The crystals' ionisation energies in HSE06, one-shot or self-consistent, against 9 from photoemission on oxides and GaN: 7% off on average (our mark is 10%), and 3 are too large in size; the changes between them are 71% off (mark 50%), and 24 of 27 go the right way. This missed our marks. A search with twice the effort, from another seed, found a lower form, by over 0.02 J/m², in 0 of 40 bare films that keep their phase. The largest gain was 0.00 J/m², or 0% of their mean surface energy. The records give the forms so found, but a film with no such start may have missed as much. One-shot gaps are wider than self-consistent ones by 10% in TiO2, 32% in CeO2, and within 5% of them in our other compounds that had both."}, {"for": ["1 × (H2O taken up) on each face", "2 × (H2O taken up) on each face", "3 × (H2O taken up) on each face", "4 × (H2O taken up) on each face", "5 × (H2O taken up) on each face", "1 × (HF taken up) on each face", "3 × (HF taken up) on each face", "1 × (HCl taken up) on each face", "3 × (HCl taken up) on each face", "1 × (NH3 taken up) on each face", "3 × (NH3 taken up) on each face", "1 × (O replaced by NH) on each face", "3 × (O replaced by NH) on each face"], "about": "Single points, in VASP unless another code is named, on r²SCAN+rVV10 structures that the learned potential PET-MAD searched, at 0 K with static nuclei. One-shot HSE06 is HSE06's energy and levels on r²SCAN+rVV10's orbitals, without self-consistency. The crystals' ionisation energies in HSE06, one-shot or self-consistent, against 9 from photoemission on oxides and GaN: 7% off on average (our mark is 10%), and 3 are too large in size; the changes between them are 71% off (mark 50%), and 24 of 27 go the right way. This missed our marks. A search with twice the effort, from another seed, found a lower form, by over 0.02 J/m², in 3 of 34 films with an ending or moved ions that keep their phase. The largest gain was 0.09 J/m², or 8% of their mean surface energy. The records give the forms so found, but a film with no such start may have missed as much. With hydrogen on the faces, the levels depend on which of several nearly tied arrangements is lowest. In 33 of our first 94 watered films with several forms, those within 0.1 eV of each other differed by over 0.5 eV in the vacuum's step, and by up to 1.9 eV, or 30% of an ionisation energy. One-shot gaps are wider than self-consistent ones by 10% in TiO2, 32% in CeO2, and within 5% of them in our other compounds that had both."}, {"for": ["1 × (O replaced by 2 F) on each face", "2 × (O replaced by 2 F) on each face", "3 × (O replaced by 2 F) on each face", "1 × (O replaced by 2 Cl) on each face", "1 × (3 O replaced by 2 N) on each face", "1 × (O added as a peroxide) on each face", "3 × (O added as a peroxide) on each face"], "about": "Single points, in VASP unless another code is named, on r²SCAN+rVV10 structures that the learned potential PET-MAD searched, at 0 K with static nuclei. One-shot HSE06 is HSE06's energy and levels on r²SCAN+rVV10's orbitals, without self-consistency. The crystals' ionisation energies in HSE06, one-shot or self-consistent, against 9 from photoemission on oxides and GaN: 7% off on average (our mark is 10%), and 3 are too large in size; the changes between them are 71% off (mark 50%), and 24 of 27 go the right way. This missed our marks. A search with twice the effort, from another seed, found a lower form, by over 0.02 J/m², in 3 of 34 films with an ending or moved ions that keep their phase. The largest gain was 0.09 J/m², or 8% of their mean surface energy. The records give the forms so found, but a film with no such start may have missed as much. One-shot gaps are wider than self-consistent ones by 10% in TiO2, 32% in CeO2, and within 5% of them in our other compounds that had both."}], "members": [{"member": "bare", "note": "A film that we count as having left this phase is 0.30 J/m² lower in r²SCAN+rVV10. Any faces with which it leaves its phase are passed over, so its faces needn't be those that it has at other thicknesses.", "r²SCAN+rVV10": 4.03, "one-shot HSE06": 5.09, "HSE06": 4.94}, {"member": "1 × (H2O taken up) on each face", "note": "A film that we count as having left this phase is 0.07 J/m² lower in r²SCAN+rVV10. The bare film that its change counts from is only metastable, 0.30 J/m² over one that has left the phase, in r²SCAN+rVV10.", "r²SCAN+rVV10": 4.81, "one-shot HSE06": 6.09}, {"member": "2 × (H2O taken up) on each face", "note": "A film that we count as having left this phase is 0.27 J/m² lower in r²SCAN+rVV10. Any faces with which it leaves its phase are passed over, so its faces needn't be those that it has at other thicknesses. The bare film that its change counts from is only metastable, 0.30 J/m² over one that has left the phase, in r²SCAN+rVV10.", "r²SCAN+rVV10": 5.35, "one-shot HSE06": 6.58}, {"member": "3 × (H2O taken up) on each face", "note": "A film that we count as having left this phase is 0.47 J/m² lower in r²SCAN+rVV10. Any faces with which it leaves its phase are passed over, so its faces needn't be those that it has at other thicknesses. The bare film that its change counts from is only metastable, 0.30 J/m² over one that has left the phase, in r²SCAN+rVV10. Some of its molecules are on no cation, and its levels depend on how those are turned, so they aren't compared."}, {"member": "4 × (H2O taken up) on each face", "note": "A film that we count as having left this phase is 0.34 J/m² lower in r²SCAN+rVV10. Any faces with which it leaves its phase are passed over, so its faces needn't be those that it has at other thicknesses. The bare film that its change counts from is only metastable, 0.30 J/m² over one that has left the phase, in r²SCAN+rVV10.", "r²SCAN+rVV10": 5.26, "one-shot HSE06": 6.19}, {"member": "5 × (H2O taken up) on each face", "note": "It has left its phase, as it was cut, and its middle fits the polar orthorhombic (Pca2₁) crystal. The bare film that its change counts from is only metastable, 0.30 J/m² over one that has left the phase, in r²SCAN+rVV10. Some of its molecules are on no cation, and its levels depend on how those are turned, so they aren't compared."}, {"member": "1 × (HF taken up) on each face", "note": "A film that we count as having left this phase is 0.21 J/m² lower in r²SCAN+rVV10. Any faces with which it leaves its phase are passed over, so its faces needn't be those that it has at other thicknesses. The bare film that its change counts from is only metastable, 0.30 J/m² over one that has left the phase, in r²SCAN+rVV10.", "r²SCAN+rVV10": 4.88, "one-shot HSE06": 6.15, "HSE06": 6.02}, {"member": "3 × (HF taken up) on each face", "note": "A film that we count as having left this phase is 0.31 J/m² lower in r²SCAN+rVV10. Any faces with which it leaves its phase are passed over, so its faces needn't be those that it has at other thicknesses. The bare film that its change counts from is only metastable, 0.30 J/m² over one that has left the phase, in r²SCAN+rVV10.", "r²SCAN+rVV10": 5.22, "one-shot HSE06": 6.5}, {"member": "1 × (HCl taken up) on each face", "note": "A film that we count as having left this phase is 0.28 J/m² lower in r²SCAN+rVV10. Any faces with which it leaves its phase are passed over, so its faces needn't be those that it has at other thicknesses. The bare film that its change counts from is only metastable, 0.30 J/m² over one that has left the phase, in r²SCAN+rVV10.", "r²SCAN+rVV10": 4.84, "one-shot HSE06": 6.09}, {"member": "3 × (HCl taken up) on each face", "note": "A film that we count as having left this phase is 0.26 J/m² lower in r²SCAN+rVV10. Any faces with which it leaves its phase are passed over, so its faces needn't be those that it has at other thicknesses. The bare film that its change counts from is only metastable, 0.30 J/m² over one that has left the phase, in r²SCAN+rVV10.", "r²SCAN+rVV10": 4.07, "one-shot HSE06": 5.22}, {"member": "1 × (NH3 taken up) on each face", "note": "A film that we count as having left this phase is 0.11 J/m² lower in r²SCAN+rVV10. Any faces with which it leaves its phase are passed over, so its faces needn't be those that it has at other thicknesses. The bare film that its change counts from is only metastable, 0.30 J/m² over one that has left the phase, in r²SCAN+rVV10.", "r²SCAN+rVV10": 3.97, "one-shot HSE06": 5.12}, {"member": "3 × (NH3 taken up) on each face", "note": "It has left its phase, as it was cut, and its middle fits the polar orthorhombic (Pca2₁) crystal. The bare film that its change counts from is only metastable, 0.30 J/m² over one that has left the phase, in r²SCAN+rVV10. Some of its molecules are on no cation, and its levels depend on how those are turned, so they aren't compared."}, {"member": "1 × (O replaced by 2 F) on each face", "note": "A film that we count as having left this phase is 0.21 J/m² lower in r²SCAN+rVV10. Any faces with which it leaves its phase are passed over, so its faces needn't be those that it has at other thicknesses. The bare film that its change counts from is only metastable, 0.30 J/m² over one that has left the phase, in r²SCAN+rVV10.", "r²SCAN+rVV10": 4.86, "one-shot HSE06": 6.15, "HSE06": 6.04}, {"member": "2 × (O replaced by 2 F) on each face", "note": "A film that we count as having left this phase is 0.12 J/m² lower in r²SCAN+rVV10. Any faces with which it leaves its phase are passed over, so its faces needn't be those that it has at other thicknesses. The bare film that its change counts from is only metastable, 0.30 J/m² over one that has left the phase, in r²SCAN+rVV10.", "r²SCAN+rVV10": 5.45, "one-shot HSE06": 6.7}, {"member": "3 × (O replaced by 2 F) on each face", "note": "A film that we count as having left this phase is 0.03 J/m² lower in r²SCAN+rVV10. It was cut through a plane of cations, which left at least one face grooved or stepped, with its outer plane only partly filled. Its layers here are equal groups of cations in order of their heights as cut, and one may span two planes. It lies on another cut of the crystal than the one that breaks the fewest bonds, on which it ended higher or left its phase. Like films may lie on either cut, and a difference between them can be mainly due to that. The bare film that its change counts from lies on another cut of the crystal, so that change includes rearranging the film from one cut to the other. The bare film that its change counts from is only metastable, 0.30 J/m² over one that has left the phase, in r²SCAN+rVV10.", "r²SCAN+rVV10": 5.13, "one-shot HSE06": 6.38}, {"member": "1 × (O replaced by 2 Cl) on each face", "note": "A film that we count as having left this phase is 0.23 J/m² lower in r²SCAN+rVV10. Any faces with which it leaves its phase are passed over, so its faces needn't be those that it has at other thicknesses. The bare film that its change counts from is only metastable, 0.30 J/m² over one that has left the phase, in r²SCAN+rVV10.", "r²SCAN+rVV10": 4.1, "one-shot HSE06": 5.24}, {"member": "1 × (O replaced by NH) on each face", "note": "A film that we count as having left this phase is 0.14 J/m² lower in r²SCAN+rVV10. Any faces with which it leaves its phase are passed over, so its faces needn't be those that it has at other thicknesses. The bare film that its change counts from is only metastable, 0.30 J/m² over one that has left the phase, in r²SCAN+rVV10.", "r²SCAN+rVV10": 4.35, "one-shot HSE06": 5.4, "HSE06": 5.25}, {"member": "3 × (O replaced by NH) on each face", "note": "A film that we count as having left this phase is 0.02 J/m² lower in r²SCAN+rVV10. The bare film that its change counts from is only metastable, 0.30 J/m² over one that has left the phase, in r²SCAN+rVV10.", "r²SCAN+rVV10": 3.61, "one-shot HSE06": 4.32, "HSE06": 4.21}, {"member": "1 × (3 O replaced by 2 N) on each face", "note": "A film that we count as having left this phase is 0.19 J/m² lower in r²SCAN+rVV10. Any faces with which it leaves its phase are passed over, so its faces needn't be those that it has at other thicknesses. The bare film that its change counts from is only metastable, 0.30 J/m² over one that has left the phase, in r²SCAN+rVV10.", "r²SCAN+rVV10": 3.94, "one-shot HSE06": 4.71, "HSE06": 4.62}, {"member": "1 × (O added as a peroxide) on each face", "note": "A film that we count as having left this phase is 0.02 J/m² lower in r²SCAN+rVV10. The bare film that its change counts from is only metastable, 0.30 J/m² over one that has left the phase, in r²SCAN+rVV10.", "r²SCAN+rVV10": 4.12, "one-shot HSE06": 5.61, "HSE06": 5.49}, {"member": "3 × (O added as a peroxide) on each face", "note": "A film that we count as having left this phase is 0.08 J/m² lower in r²SCAN+rVV10. The bare film that its change counts from is only metastable, 0.30 J/m² over one that has left the phase, in r²SCAN+rVV10.", "r²SCAN+rVV10": 3.14, "one-shot HSE06": 4.69}], "agreement": {"margin": 0.05, "all methods": {"on_each_member's_sign": {"agree": 18, "disagree": 0}, "on_each_pair's_order": {"agree": 135, "disagree": 3, "too_close_to_tell": 15}}, "one-shot HSE06 against r²SCAN+rVV10": {"on_each_member's_sign": {"agree": 18, "disagree": 0}, "on_each_pair's_order": {"agree": 135, "disagree": 3, "too_close_to_tell": 15}, "mean_difference": 1.17, "mean_absolute_difference_as_percent_of_the_mean_size": 26.0, "mean_absolute_difference_in_changes_between_members_as_percent_of_their_mean_size": 30.4}, "HSE06 against r²SCAN+rVV10": {"on_each_member's_sign": {"agree": 7, "disagree": 0}, "on_each_pair's_order": {"agree": 19, "disagree": 1, "too_close_to_tell": 1}, "mean_difference": 0.969, "mean_absolute_difference_as_percent_of_the_mean_size": 22.8, "mean_absolute_difference_in_changes_between_members_as_percent_of_their_mean_size": 59.5}}}, {"quantity": "the crystal's ionisation energy through the film's faces, as their mean, in eV", "methods_and_checks": [{"for": ["bare"], "about": "Single points, in VASP unless another code is named, on r²SCAN+rVV10 structures that the learned potential PET-MAD searched, at 0 K with static nuclei. One-shot HSE06 is HSE06's energy and levels on r²SCAN+rVV10's orbitals, without self-consistency. The crystals' ionisation energies in HSE06, one-shot or self-consistent, against 9 from photoemission on oxides and GaN: 7% off on average (our mark is 10%), and 3 are too large in size; the changes between them are 71% off (mark 50%), and 24 of 27 go the right way. This missed our marks. A search with twice the effort, from another seed, found a lower form, by over 0.02 J/m², in 0 of 40 bare films that keep their phase. The largest gain was 0.00 J/m², or 0% of their mean surface energy. The records give the forms so found, but a film with no such start may have missed as much. One-shot gaps are wider than self-consistent ones by 10% in TiO2, 32% in CeO2, and within 5% of them in our other compounds that had both."}, {"for": ["1 × (H2O taken up) on each face", "2 × (H2O taken up) on each face", "3 × (H2O taken up) on each face", "4 × (H2O taken up) on each face", "5 × (H2O taken up) on each face", "1 × (HF taken up) on each face", "3 × (HF taken up) on each face", "1 × (HCl taken up) on each face", "3 × (HCl taken up) on each face", "1 × (NH3 taken up) on each face", "3 × (NH3 taken up) on each face", "1 × (O replaced by NH) on each face", "3 × (O replaced by NH) on each face"], "about": "Single points, in VASP unless another code is named, on r²SCAN+rVV10 structures that the learned potential PET-MAD searched, at 0 K with static nuclei. One-shot HSE06 is HSE06's energy and levels on r²SCAN+rVV10's orbitals, without self-consistency. The crystals' ionisation energies in HSE06, one-shot or self-consistent, against 9 from photoemission on oxides and GaN: 7% off on average (our mark is 10%), and 3 are too large in size; the changes between them are 71% off (mark 50%), and 24 of 27 go the right way. This missed our marks. A search with twice the effort, from another seed, found a lower form, by over 0.02 J/m², in 3 of 34 films with an ending or moved ions that keep their phase. The largest gain was 0.09 J/m², or 8% of their mean surface energy. The records give the forms so found, but a film with no such start may have missed as much. With hydrogen on the faces, the levels depend on which of several nearly tied arrangements is lowest. In 33 of our first 94 watered films with several forms, those within 0.1 eV of each other differed by over 0.5 eV in the vacuum's step, and by up to 1.9 eV, or 30% of an ionisation energy. One-shot gaps are wider than self-consistent ones by 10% in TiO2, 32% in CeO2, and within 5% of them in our other compounds that had both."}, {"for": ["1 × (O replaced by 2 F) on each face", "2 × (O replaced by 2 F) on each face", "3 × (O replaced by 2 F) on each face", "1 × (O replaced by 2 Cl) on each face", "1 × (3 O replaced by 2 N) on each face", "1 × (O added as a peroxide) on each face", "3 × (O added as a peroxide) on each face"], "about": "Single points, in VASP unless another code is named, on r²SCAN+rVV10 structures that the learned potential PET-MAD searched, at 0 K with static nuclei. One-shot HSE06 is HSE06's energy and levels on r²SCAN+rVV10's orbitals, without self-consistency. The crystals' ionisation energies in HSE06, one-shot or self-consistent, against 9 from photoemission on oxides and GaN: 7% off on average (our mark is 10%), and 3 are too large in size; the changes between them are 71% off (mark 50%), and 24 of 27 go the right way. This missed our marks. A search with twice the effort, from another seed, found a lower form, by over 0.02 J/m², in 3 of 34 films with an ending or moved ions that keep their phase. The largest gain was 0.09 J/m², or 8% of their mean surface energy. The records give the forms so found, but a film with no such start may have missed as much. One-shot gaps are wider than self-consistent ones by 10% in TiO2, 32% in CeO2, and within 5% of them in our other compounds that had both."}], "members": [{"member": "bare", "note": "A film that we count as having left this phase is 0.30 J/m² lower in r²SCAN+rVV10. Any faces with which it leaves its phase are passed over, so its faces needn't be those that it has at other thicknesses.", "r²SCAN+rVV10": 6.26, "one-shot HSE06": 6.97, "HSE06": 6.91}, {"member": "1 × (H2O taken up) on each face", "note": "A film that we count as having left this phase is 0.07 J/m² lower in r²SCAN+rVV10. The bare film that its change counts from is only metastable, 0.30 J/m² over one that has left the phase, in r²SCAN+rVV10.", "r²SCAN+rVV10": 7.83, "one-shot HSE06": 8.54}, {"member": "2 × (H2O taken up) on each face", "note": "A film that we count as having left this phase is 0.27 J/m² lower in r²SCAN+rVV10. Any faces with which it leaves its phase are passed over, so its faces needn't be those that it has at other thicknesses. The bare film that its change counts from is only metastable, 0.30 J/m² over one that has left the phase, in r²SCAN+rVV10.", "r²SCAN+rVV10": 6.95, "one-shot HSE06": 7.66}, {"member": "3 × (H2O taken up) on each face", "note": "A film that we count as having left this phase is 0.47 J/m² lower in r²SCAN+rVV10. Any faces with which it leaves its phase are passed over, so its faces needn't be those that it has at other thicknesses. The bare film that its change counts from is only metastable, 0.30 J/m² over one that has left the phase, in r²SCAN+rVV10. Some of its molecules are on no cation, and its levels depend on how those are turned, so they aren't compared."}, {"member": "4 × (H2O taken up) on each face", "note": "A film that we count as having left this phase is 0.34 J/m² lower in r²SCAN+rVV10. Any faces with which it leaves its phase are passed over, so its faces needn't be those that it has at other thicknesses. The bare film that its change counts from is only metastable, 0.30 J/m² over one that has left the phase, in r²SCAN+rVV10.", "r²SCAN+rVV10": 6.26, "one-shot HSE06": 6.97}, {"member": "5 × (H2O taken up) on each face", "note": "It has left its phase, as it was cut, and its middle fits the polar orthorhombic (Pca2₁) crystal. The bare film that its change counts from is only metastable, 0.30 J/m² over one that has left the phase, in r²SCAN+rVV10. Some of its molecules are on no cation, and its levels depend on how those are turned, so they aren't compared."}, {"member": "1 × (HF taken up) on each face", "note": "A film that we count as having left this phase is 0.21 J/m² lower in r²SCAN+rVV10. Any faces with which it leaves its phase are passed over, so its faces needn't be those that it has at other thicknesses. The bare film that its change counts from is only metastable, 0.30 J/m² over one that has left the phase, in r²SCAN+rVV10.", "r²SCAN+rVV10": 8.73, "one-shot HSE06": 9.44, "HSE06": 9.54}, {"member": "3 × (HF taken up) on each face", "note": "A film that we count as having left this phase is 0.31 J/m² lower in r²SCAN+rVV10. Any faces with which it leaves its phase are passed over, so its faces needn't be those that it has at other thicknesses. The bare film that its change counts from is only metastable, 0.30 J/m² over one that has left the phase, in r²SCAN+rVV10.", "r²SCAN+rVV10": 7.92, "one-shot HSE06": 8.64}, {"member": "1 × (HCl taken up) on each face", "note": "A film that we count as having left this phase is 0.28 J/m² lower in r²SCAN+rVV10. Any faces with which it leaves its phase are passed over, so its faces needn't be those that it has at other thicknesses. The bare film that its change counts from is only metastable, 0.30 J/m² over one that has left the phase, in r²SCAN+rVV10.", "r²SCAN+rVV10": 8.9, "one-shot HSE06": 9.61}, {"member": "3 × (HCl taken up) on each face", "note": "A film that we count as having left this phase is 0.26 J/m² lower in r²SCAN+rVV10. Any faces with which it leaves its phase are passed over, so its faces needn't be those that it has at other thicknesses. The bare film that its change counts from is only metastable, 0.30 J/m² over one that has left the phase, in r²SCAN+rVV10.", "r²SCAN+rVV10": 8.91, "one-shot HSE06": 9.62}, {"member": "1 × (NH3 taken up) on each face", "note": "A film that we count as having left this phase is 0.11 J/m² lower in r²SCAN+rVV10. Any faces with which it leaves its phase are passed over, so its faces needn't be those that it has at other thicknesses. The bare film that its change counts from is only metastable, 0.30 J/m² over one that has left the phase, in r²SCAN+rVV10.", "r²SCAN+rVV10": 7.35, "one-shot HSE06": 8.06}, {"member": "3 × (NH3 taken up) on each face", "note": "It has left its phase, as it was cut, and its middle fits the polar orthorhombic (Pca2₁) crystal. The bare film that its change counts from is only metastable, 0.30 J/m² over one that has left the phase, in r²SCAN+rVV10. Some of its molecules are on no cation, and its levels depend on how those are turned, so they aren't compared."}, {"member": "1 × (O replaced by 2 F) on each face", "note": "A film that we count as having left this phase is 0.21 J/m² lower in r²SCAN+rVV10. Any faces with which it leaves its phase are passed over, so its faces needn't be those that it has at other thicknesses. The bare film that its change counts from is only metastable, 0.30 J/m² over one that has left the phase, in r²SCAN+rVV10.", "r²SCAN+rVV10": 9.12, "one-shot HSE06": 9.83, "HSE06": 9.93}, {"member": "2 × (O replaced by 2 F) on each face", "note": "A film that we count as having left this phase is 0.12 J/m² lower in r²SCAN+rVV10. Any faces with which it leaves its phase are passed over, so its faces needn't be those that it has at other thicknesses. The bare film that its change counts from is only metastable, 0.30 J/m² over one that has left the phase, in r²SCAN+rVV10.", "r²SCAN+rVV10": 9.55, "one-shot HSE06": 10.26}, {"member": "3 × (O replaced by 2 F) on each face", "note": "A film that we count as having left this phase is 0.03 J/m² lower in r²SCAN+rVV10. It was cut through a plane of cations, which left at least one face grooved or stepped, with its outer plane only partly filled. Its layers here are equal groups of cations in order of their heights as cut, and one may span two planes. It lies on another cut of the crystal than the one that breaks the fewest bonds, on which it ended higher or left its phase. Like films may lie on either cut, and a difference between them can be mainly due to that. The bare film that its change counts from lies on another cut of the crystal, so that change includes rearranging the film from one cut to the other. The bare film that its change counts from is only metastable, 0.30 J/m² over one that has left the phase, in r²SCAN+rVV10.", "r²SCAN+rVV10": 9.26, "one-shot HSE06": 9.97}, {"member": "1 × (O replaced by 2 Cl) on each face", "note": "A film that we count as having left this phase is 0.23 J/m² lower in r²SCAN+rVV10. Any faces with which it leaves its phase are passed over, so its faces needn't be those that it has at other thicknesses. The bare film that its change counts from is only metastable, 0.30 J/m² over one that has left the phase, in r²SCAN+rVV10.", "r²SCAN+rVV10": 9.55, "one-shot HSE06": 10.27}, {"member": "1 × (O replaced by NH) on each face", "note": "A film that we count as having left this phase is 0.14 J/m² lower in r²SCAN+rVV10. Any faces with which it leaves its phase are passed over, so its faces needn't be those that it has at other thicknesses. The bare film that its change counts from is only metastable, 0.30 J/m² over one that has left the phase, in r²SCAN+rVV10.", "r²SCAN+rVV10": 6.52, "one-shot HSE06": 7.23, "HSE06": 7.16}, {"member": "3 × (O replaced by NH) on each face", "note": "A film that we count as having left this phase is 0.02 J/m² lower in r²SCAN+rVV10. The bare film that its change counts from is only metastable, 0.30 J/m² over one that has left the phase, in r²SCAN+rVV10.", "r²SCAN+rVV10": 5.51, "one-shot HSE06": 6.22, "HSE06": 6.12}, {"member": "1 × (3 O replaced by 2 N) on each face", "note": "A film that we count as having left this phase is 0.19 J/m² lower in r²SCAN+rVV10. Any faces with which it leaves its phase are passed over, so its faces needn't be those that it has at other thicknesses. The bare film that its change counts from is only metastable, 0.30 J/m² over one that has left the phase, in r²SCAN+rVV10.", "r²SCAN+rVV10": 6.32, "one-shot HSE06": 7.03, "HSE06": 6.93}, {"member": "1 × (O added as a peroxide) on each face", "note": "A film that we count as having left this phase is 0.02 J/m² lower in r²SCAN+rVV10. The bare film that its change counts from is only metastable, 0.30 J/m² over one that has left the phase, in r²SCAN+rVV10.", "r²SCAN+rVV10": 7.6, "one-shot HSE06": 8.31, "HSE06": 8.32}, {"member": "3 × (O added as a peroxide) on each face", "note": "A film that we count as having left this phase is 0.08 J/m² lower in r²SCAN+rVV10. The bare film that its change counts from is only metastable, 0.30 J/m² over one that has left the phase, in r²SCAN+rVV10.", "r²SCAN+rVV10": 8.87, "one-shot HSE06": 9.58}], "agreement": {"margin": 0.05, "all methods": {"on_each_member's_sign": {"agree": 18, "disagree": 0}, "on_each_pair's_order": {"agree": 147, "disagree": 0, "too_close_to_tell": 6}}, "one-shot HSE06 against r²SCAN+rVV10": {"on_each_member's_sign": {"agree": 18, "disagree": 0}, "on_each_pair's_order": {"agree": 148, "disagree": 0, "too_close_to_tell": 5}, "mean_difference": 0.711, "mean_absolute_difference_as_percent_of_the_mean_size": 9.1, "mean_absolute_difference_in_changes_between_members_as_percent_of_their_mean_size": 0.1}, "HSE06 against r²SCAN+rVV10": {"on_each_member's_sign": {"agree": 7, "disagree": 0}, "on_each_pair's_order": {"agree": 20, "disagree": 0, "too_close_to_tell": 1}, "mean_difference": 0.693, "mean_absolute_difference_as_percent_of_the_mean_size": 9.7, "mean_absolute_difference_in_changes_between_members_as_percent_of_their_mean_size": 6.3}}}, {"quantity": "the mean surface stress, in N/m", "methods_and_checks": [{"for": ["bare"], "about": "Single points, in VASP unless another code is named, on r²SCAN+rVV10 structures that the learned potential PET-MAD searched, at 0 K with static nuclei. One-shot HSE06 is HSE06's energy and levels on r²SCAN+rVV10's orbitals, without self-consistency. It hasn't been checked against measurements. A search with twice the effort, from another seed, found a lower form, by over 0.02 J/m², in 0 of 40 bare films that keep their phase. The largest gain was 0.00 J/m², or 0% of their mean surface energy. The records give the forms so found, but a film with no such start may have missed as much."}, {"for": ["1 × (H2O taken up) on each face", "2 × (H2O taken up) on each face", "3 × (H2O taken up) on each face", "4 × (H2O taken up) on each face", "5 × (H2O taken up) on each face", "1 × (HF taken up) on each face", "3 × (HF taken up) on each face", "1 × (HCl taken up) on each face", "3 × (HCl taken up) on each face", "1 × (NH3 taken up) on each face", "3 × (NH3 taken up) on each face", "1 × (O replaced by 2 F) on each face", "2 × (O replaced by 2 F) on each face", "3 × (O replaced by 2 F) on each face", "1 × (O replaced by 2 Cl) on each face", "1 × (O replaced by NH) on each face", "3 × (O replaced by NH) on each face", "1 × (3 O replaced by 2 N) on each face", "1 × (O added as a peroxide) on each face", "3 × (O added as a peroxide) on each face"], "about": "Single points, in VASP unless another code is named, on r²SCAN+rVV10 structures that the learned potential PET-MAD searched, at 0 K with static nuclei. One-shot HSE06 is HSE06's energy and levels on r²SCAN+rVV10's orbitals, without self-consistency. It hasn't been checked against measurements. A search with twice the effort, from another seed, found a lower form, by over 0.02 J/m², in 3 of 34 films with an ending or moved ions that keep their phase. The largest gain was 0.09 J/m², or 8% of their mean surface energy. The records give the forms so found, but a film with no such start may have missed as much."}], "members": [{"member": "bare", "note": "A film that we count as having left this phase is 0.30 J/m² lower in r²SCAN+rVV10. Any faces with which it leaves its phase are passed over, so its faces needn't be those that it has at other thicknesses.", "r²SCAN+rVV10": 0.37}, {"member": "1 × (H2O taken up) on each face", "note": "A film that we count as having left this phase is 0.07 J/m² lower in r²SCAN+rVV10. The bare film that its change counts from is only metastable, 0.30 J/m² over one that has left the phase, in r²SCAN+rVV10.", "r²SCAN+rVV10": 0.56}, {"member": "2 × (H2O taken up) on each face", "note": "A film that we count as having left this phase is 0.27 J/m² lower in r²SCAN+rVV10. Any faces with which it leaves its phase are passed over, so its faces needn't be those that it has at other thicknesses. The bare film that its change counts from is only metastable, 0.30 J/m² over one that has left the phase, in r²SCAN+rVV10.", "r²SCAN+rVV10": 0.24}, {"member": "3 × (H2O taken up) on each face", "note": "A film that we count as having left this phase is 0.47 J/m² lower in r²SCAN+rVV10. Any faces with which it leaves its phase are passed over, so its faces needn't be those that it has at other thicknesses. The bare film that its change counts from is only metastable, 0.30 J/m² over one that has left the phase, in r²SCAN+rVV10. Some of its molecules are on no cation, and its levels depend on how those are turned, so they aren't compared.", "r²SCAN+rVV10": -0.38}, {"member": "4 × (H2O taken up) on each face", "note": "A film that we count as having left this phase is 0.34 J/m² lower in r²SCAN+rVV10. Any faces with which it leaves its phase are passed over, so its faces needn't be those that it has at other thicknesses. The bare film that its change counts from is only metastable, 0.30 J/m² over one that has left the phase, in r²SCAN+rVV10.", "r²SCAN+rVV10": 0.96}, {"member": "5 × (H2O taken up) on each face", "note": "It has left its phase, as it was cut, and its middle fits the polar orthorhombic (Pca2₁) crystal. The bare film that its change counts from is only metastable, 0.30 J/m² over one that has left the phase, in r²SCAN+rVV10. Some of its molecules are on no cation, and its levels depend on how those are turned, so they aren't compared."}, {"member": "1 × (HF taken up) on each face", "note": "A film that we count as having left this phase is 0.21 J/m² lower in r²SCAN+rVV10. Any faces with which it leaves its phase are passed over, so its faces needn't be those that it has at other thicknesses. The bare film that its change counts from is only metastable, 0.30 J/m² over one that has left the phase, in r²SCAN+rVV10.", "r²SCAN+rVV10": 0.45}, {"member": "3 × (HF taken up) on each face", "note": "A film that we count as having left this phase is 0.31 J/m² lower in r²SCAN+rVV10. Any faces with which it leaves its phase are passed over, so its faces needn't be those that it has at other thicknesses. The bare film that its change counts from is only metastable, 0.30 J/m² over one that has left the phase, in r²SCAN+rVV10.", "r²SCAN+rVV10": -0.18}, {"member": "1 × (HCl taken up) on each face", "note": "A film that we count as having left this phase is 0.28 J/m² lower in r²SCAN+rVV10. Any faces with which it leaves its phase are passed over, so its faces needn't be those that it has at other thicknesses. The bare film that its change counts from is only metastable, 0.30 J/m² over one that has left the phase, in r²SCAN+rVV10.", "r²SCAN+rVV10": 0.19}, {"member": "3 × (HCl taken up) on each face", "note": "A film that we count as having left this phase is 0.26 J/m² lower in r²SCAN+rVV10. Any faces with which it leaves its phase are passed over, so its faces needn't be those that it has at other thicknesses. The bare film that its change counts from is only metastable, 0.30 J/m² over one that has left the phase, in r²SCAN+rVV10.", "r²SCAN+rVV10": -1.47}, {"member": "1 × (NH3 taken up) on each face", "note": "A film that we count as having left this phase is 0.11 J/m² lower in r²SCAN+rVV10. Any faces with which it leaves its phase are passed over, so its faces needn't be those that it has at other thicknesses. The bare film that its change counts from is only metastable, 0.30 J/m² over one that has left the phase, in r²SCAN+rVV10.", "r²SCAN+rVV10": 0.37}, {"member": "3 × (NH3 taken up) on each face", "note": "It has left its phase, as it was cut, and its middle fits the polar orthorhombic (Pca2₁) crystal. The bare film that its change counts from is only metastable, 0.30 J/m² over one that has left the phase, in r²SCAN+rVV10. Some of its molecules are on no cation, and its levels depend on how those are turned, so they aren't compared."}, {"member": "1 × (O replaced by 2 F) on each face", "note": "A film that we count as having left this phase is 0.21 J/m² lower in r²SCAN+rVV10. Any faces with which it leaves its phase are passed over, so its faces needn't be those that it has at other thicknesses. The bare film that its change counts from is only metastable, 0.30 J/m² over one that has left the phase, in r²SCAN+rVV10.", "r²SCAN+rVV10": 0.7}, {"member": "2 × (O replaced by 2 F) on each face", "note": "A film that we count as having left this phase is 0.12 J/m² lower in r²SCAN+rVV10. Any faces with which it leaves its phase are passed over, so its faces needn't be those that it has at other thicknesses. The bare film that its change counts from is only metastable, 0.30 J/m² over one that has left the phase, in r²SCAN+rVV10.", "r²SCAN+rVV10": -0.91}, {"member": "3 × (O replaced by 2 F) on each face", "note": "A film that we count as having left this phase is 0.03 J/m² lower in r²SCAN+rVV10. It was cut through a plane of cations, which left at least one face grooved or stepped, with its outer plane only partly filled. Its layers here are equal groups of cations in order of their heights as cut, and one may span two planes. It lies on another cut of the crystal than the one that breaks the fewest bonds, on which it ended higher or left its phase. Like films may lie on either cut, and a difference between them can be mainly due to that. The bare film that its change counts from lies on another cut of the crystal, so that change includes rearranging the film from one cut to the other. The bare film that its change counts from is only metastable, 0.30 J/m² over one that has left the phase, in r²SCAN+rVV10.", "r²SCAN+rVV10": 0.6}, {"member": "1 × (O replaced by 2 Cl) on each face", "note": "A film that we count as having left this phase is 0.23 J/m² lower in r²SCAN+rVV10. Any faces with which it leaves its phase are passed over, so its faces needn't be those that it has at other thicknesses. The bare film that its change counts from is only metastable, 0.30 J/m² over one that has left the phase, in r²SCAN+rVV10.", "r²SCAN+rVV10": 0.12}, {"member": "1 × (O replaced by NH) on each face", "note": "A film that we count as having left this phase is 0.14 J/m² lower in r²SCAN+rVV10. Any faces with which it leaves its phase are passed over, so its faces needn't be those that it has at other thicknesses. The bare film that its change counts from is only metastable, 0.30 J/m² over one that has left the phase, in r²SCAN+rVV10.", "r²SCAN+rVV10": 2.77}, {"member": "3 × (O replaced by NH) on each face", "note": "A film that we count as having left this phase is 0.02 J/m² lower in r²SCAN+rVV10. The bare film that its change counts from is only metastable, 0.30 J/m² over one that has left the phase, in r²SCAN+rVV10.", "r²SCAN+rVV10": 2.45}, {"member": "1 × (3 O replaced by 2 N) on each face", "note": "A film that we count as having left this phase is 0.19 J/m² lower in r²SCAN+rVV10. Any faces with which it leaves its phase are passed over, so its faces needn't be those that it has at other thicknesses. The bare film that its change counts from is only metastable, 0.30 J/m² over one that has left the phase, in r²SCAN+rVV10.", "r²SCAN+rVV10": 0.48}, {"member": "1 × (O added as a peroxide) on each face", "note": "A film that we count as having left this phase is 0.02 J/m² lower in r²SCAN+rVV10. The bare film that its change counts from is only metastable, 0.30 J/m² over one that has left the phase, in r²SCAN+rVV10.", "r²SCAN+rVV10": 2.94}, {"member": "3 × (O added as a peroxide) on each face", "note": "A film that we count as having left this phase is 0.08 J/m² lower in r²SCAN+rVV10. The bare film that its change counts from is only metastable, 0.30 J/m² over one that has left the phase, in r²SCAN+rVV10.", "r²SCAN+rVV10": 0.87}]}, {"quantity": "the mean surface energy of its two faces, against free H2O at 0 K, in J/m²", "methods_and_checks": ["Single points, in VASP unless another code is named, on r²SCAN+rVV10 structures that the learned potential PET-MAD searched, at 0 K with static nuclei. One-shot HSE06 is HSE06's energy and levels on r²SCAN+rVV10's orbitals, without self-consistency. r²SCAN+rVV10's adsorption energies of water, with no vibrations, against 10 heats measured on oxides' powders: 39% off on average (our mark is 25%), and 10 are too large in size; the changes between them are 59% off (mark 50%), and 26 of 33 go the right way. This missed our marks. r²SCAN+rVV10's adsorption energies of water and ammonia, with no vibrations, against 6 from thermal desorption off single faces of TiO2 and MgO: 24% off on average (our mark is 25%), and 5 are too large in size; the changes between them are 40% off (mark 50%), and 6 of 6 go the right way. This met our marks. r²SCAN+rVV10's surface energies with water, against 7 measured on powders: 62% off on average (our mark is 25%), and 0 are too large in size; the changes between them are 92% off (mark 50%), and 13 of 17 go the right way. This missed our marks. A search with twice the effort, from another seed, found a lower form, by over 0.02 J/m², in 3 of 34 films with an ending or moved ions that keep their phase. The largest gain was 0.09 J/m², or 8% of their mean surface energy. The records give the forms so found, but a film with no such start may have missed as much."], "members": [{"member": "1 × (H2O taken up) on each face", "note": "A film that we count as having left this phase is 0.07 J/m² lower in r²SCAN+rVV10. The bare film that its change counts from is only metastable, 0.30 J/m² over one that has left the phase, in r²SCAN+rVV10.", "r²SCAN+rVV10": 0.891, "r²SCAN": 0.657, "PBEsol": 0.611, "LDA": 0.751, "one-shot HSE06": 0.543}, {"member": "2 × (H2O taken up) on each face", "note": "A film that we count as having left this phase is 0.27 J/m² lower in r²SCAN+rVV10. Any faces with which it leaves its phase are passed over, so its faces needn't be those that it has at other thicknesses. The bare film that its change counts from is only metastable, 0.30 J/m² over one that has left the phase, in r²SCAN+rVV10.", "r²SCAN+rVV10": 0.205, "r²SCAN": 0.057, "PBEsol": 0.089, "LDA": 0.047, "one-shot HSE06": 0.057}, {"member": "3 × (H2O taken up) on each face", "note": "A film that we count as having left this phase is 0.47 J/m² lower in r²SCAN+rVV10. Any faces with which it leaves its phase are passed over, so its faces needn't be those that it has at other thicknesses. The bare film that its change counts from is only metastable, 0.30 J/m² over one that has left the phase, in r²SCAN+rVV10. Some of its molecules are on no cation, and its levels depend on how those are turned, so they aren't compared.", "r²SCAN+rVV10": -0.132, "r²SCAN": -0.237, "PBEsol": -0.229, "LDA": -0.404, "one-shot HSE06": -0.193}, {"member": "4 × (H2O taken up) on each face", "note": "A film that we count as having left this phase is 0.34 J/m² lower in r²SCAN+rVV10. Any faces with which it leaves its phase are passed over, so its faces needn't be those that it has at other thicknesses. The bare film that its change counts from is only metastable, 0.30 J/m² over one that has left the phase, in r²SCAN+rVV10.", "r²SCAN+rVV10": -0.634, "r²SCAN": -0.626, "PBEsol": -0.68, "LDA": -1.141, "one-shot HSE06": -0.408}, {"member": "5 × (H2O taken up) on each face", "note": "It has left its phase, as it was cut, and its middle fits the polar orthorhombic (Pca2₁) crystal. The bare film that its change counts from is only metastable, 0.30 J/m² over one that has left the phase, in r²SCAN+rVV10. Some of its molecules are on no cation, and its levels depend on how those are turned, so they aren't compared."}], "agreement": {"margin": 0.02, "all methods": {"on_each_member's_sign": {"agree": 4, "disagree": 0}, "on_each_pair's_order": {"agree": 6, "disagree": 0}}, "r²SCAN against r²SCAN+rVV10": {"on_each_member's_sign": {"agree": 4, "disagree": 0}, "on_each_pair's_order": {"agree": 6, "disagree": 0}, "mean_difference": -0.12, "mean_absolute_difference_as_percent_of_the_mean_size": 26.6, "mean_absolute_difference_in_changes_between_members_as_percent_of_their_mean_size": 15.7}, "PBEsol against r²SCAN+rVV10": {"on_each_member's_sign": {"agree": 4, "disagree": 0}, "on_each_pair's_order": {"agree": 6, "disagree": 0}, "mean_difference": -0.135, "mean_absolute_difference_as_percent_of_the_mean_size": 28.9, "mean_absolute_difference_in_changes_between_members_as_percent_of_their_mean_size": 14.7}, "LDA against r²SCAN+rVV10": {"on_each_member's_sign": {"agree": 4, "disagree": 0}, "on_each_pair's_order": {"agree": 6, "disagree": 0}, "mean_difference": -0.269, "mean_absolute_difference_as_percent_of_the_mean_size": 57.8, "mean_absolute_difference_in_changes_between_members_as_percent_of_their_mean_size": 24.7}, "one-shot HSE06 against r²SCAN+rVV10": {"on_each_member's_sign": {"agree": 4, "disagree": 0}, "on_each_pair's_order": {"agree": 6, "disagree": 0}, "mean_difference": -0.0827, "mean_absolute_difference_as_percent_of_the_mean_size": 42.1, "mean_absolute_difference_in_changes_between_members_as_percent_of_their_mean_size": 36.8}}}, {"quantity": "the film's energy over the compound's usual crystal, against free H2O at 0 K, in meV per cation", "methods_and_checks": ["Single points, in VASP unless another code is named, on r²SCAN+rVV10 structures that the learned potential PET-MAD searched, at 0 K with static nuclei. One-shot HSE06 is HSE06's energy and levels on r²SCAN+rVV10's orbitals, without self-consistency. r²SCAN+rVV10's adsorption energies of water, with no vibrations, against 10 heats measured on oxides' powders: 39% off on average (our mark is 25%), and 10 are too large in size; the changes between them are 59% off (mark 50%), and 26 of 33 go the right way. This missed our marks. r²SCAN+rVV10's adsorption energies of water and ammonia, with no vibrations, against 6 from thermal desorption off single faces of TiO2 and MgO: 24% off on average (our mark is 25%), and 5 are too large in size; the changes between them are 40% off (mark 50%), and 6 of 6 go the right way. This met our marks. r²SCAN+rVV10's surface energies with water, against 7 measured on powders: 62% off on average (our mark is 25%), and 0 are too large in size; the changes between them are 92% off (mark 50%), and 13 of 17 go the right way. This missed our marks. A search with twice the effort, from another seed, found a lower form, by over 0.02 J/m², in 3 of 34 films with an ending or moved ions that keep their phase. The largest gain was 0.09 J/m², or 8% of their mean surface energy. The records give the forms so found, but a film with no such start may have missed as much."], "members": [{"member": "1 × (H2O taken up) on each face", "note": "A film that we count as having left this phase is 0.07 J/m² lower in r²SCAN+rVV10. The bare film that its change counts from is only metastable, 0.30 J/m² over one that has left the phase, in r²SCAN+rVV10.", "r²SCAN+rVV10": 380.5, "r²SCAN": 333.9, "PBEsol": 308.3, "LDA": 327.7, "one-shot HSE06": 309.4}, {"member": "2 × (H2O taken up) on each face", "note": "A film that we count as having left this phase is 0.27 J/m² lower in r²SCAN+rVV10. Any faces with which it leaves its phase are passed over, so its faces needn't be those that it has at other thicknesses. The bare film that its change counts from is only metastable, 0.30 J/m² over one that has left the phase, in r²SCAN+rVV10.", "r²SCAN+rVV10": 185.9, "r²SCAN": 163.7, "PBEsol": 160.1, "LDA": 127.8, "one-shot HSE06": 171.6}, {"member": "3 × (H2O taken up) on each face", "note": "A film that we count as having left this phase is 0.47 J/m² lower in r²SCAN+rVV10. Any faces with which it leaves its phase are passed over, so its faces needn't be those that it has at other thicknesses. The bare film that its change counts from is only metastable, 0.30 J/m² over one that has left the phase, in r²SCAN+rVV10. Some of its molecules are on no cation, and its levels depend on how those are turned, so they aren't compared.", "r²SCAN+rVV10": 90.2, "r²SCAN": 80.3, "PBEsol": 69.9, "LDA": -0.1, "one-shot HSE06": 100.7}, {"member": "4 × (H2O taken up) on each face", "note": "A film that we count as having left this phase is 0.34 J/m² lower in r²SCAN+rVV10. Any faces with which it leaves its phase are passed over, so its faces needn't be those that it has at other thicknesses. The bare film that its change counts from is only metastable, 0.30 J/m² over one that has left the phase, in r²SCAN+rVV10.", "r²SCAN+rVV10": -52.0, "r²SCAN": -30.1, "PBEsol": -58.1, "LDA": -209.1, "one-shot HSE06": 39.7}, {"member": "5 × (H2O taken up) on each face", "note": "It has left its phase, as it was cut, and its middle fits the polar orthorhombic (Pca2₁) crystal. The bare film that its change counts from is only metastable, 0.30 J/m² over one that has left the phase, in r²SCAN+rVV10. Some of its molecules are on no cation, and its levels depend on how those are turned, so they aren't compared.", "r²SCAN+rVV10": -224.0, "r²SCAN": -192.8, "PBEsol": -228.0, "LDA": -414.6, "one-shot HSE06": -120.2}], "agreement": {"margin": 3.0, "all methods": {"on_each_member's_sign": {"agree": 3, "disagree": 1, "too_close_to_tell": 1}, "on_each_pair's_order": {"agree": 10, "disagree": 0}}, "r²SCAN against r²SCAN+rVV10": {"on_each_member's_sign": {"agree": 5, "disagree": 0}, "on_each_pair's_order": {"agree": 10, "disagree": 0}, "mean_difference": -5.12, "mean_absolute_difference_as_percent_of_the_mean_size": 14.1, "mean_absolute_difference_in_changes_between_members_as_percent_of_their_mean_size": 13.8}, "PBEsol against r²SCAN+rVV10": {"on_each_member's_sign": {"agree": 5, "disagree": 0}, "on_each_pair's_order": {"agree": 10, "disagree": 0}, "mean_difference": -25.7, "mean_absolute_difference_as_percent_of_the_mean_size": 13.8, "mean_absolute_difference_in_changes_between_members_as_percent_of_their_mean_size": 10.8}, "LDA against r²SCAN+rVV10": {"on_each_member's_sign": {"agree": 4, "disagree": 0, "too_close_to_tell": 1}, "on_each_pair's_order": {"agree": 10, "disagree": 0}, "mean_difference": -110.0, "mean_absolute_difference_as_percent_of_the_mean_size": 58.9, "mean_absolute_difference_in_changes_between_members_as_percent_of_their_mean_size": 25.9}, "one-shot HSE06 against r²SCAN+rVV10": {"on_each_member's_sign": {"agree": 4, "disagree": 1}, "on_each_pair's_order": {"agree": 10, "disagree": 0}, "mean_difference": 24.1, "mean_absolute_difference_as_percent_of_the_mean_size": 31.2, "mean_absolute_difference_in_changes_between_members_as_percent_of_their_mean_size": 31.5}}}, {"quantity": "the energy of the change from the bare film, against free H2O at 0 K, in eV for each (H2O taken up)", "methods_and_checks": ["Single points, in VASP unless another code is named, on r²SCAN+rVV10 structures that the learned potential PET-MAD searched, at 0 K with static nuclei. One-shot HSE06 is HSE06's energy and levels on r²SCAN+rVV10's orbitals, without self-consistency. r²SCAN+rVV10's adsorption energies of water, with no vibrations, against 10 heats measured on oxides' powders: 39% off on average (our mark is 25%), and 10 are too large in size; the changes between them are 59% off (mark 50%), and 26 of 33 go the right way. This missed our marks. r²SCAN+rVV10's adsorption energies of water and ammonia, with no vibrations, against 6 from thermal desorption off single faces of TiO2 and MgO: 24% off on average (our mark is 25%), and 5 are too large in size; the changes between them are 40% off (mark 50%), and 6 of 6 go the right way. This met our marks. r²SCAN+rVV10's surface energies with water, against 7 measured on powders: 62% off on average (our mark is 25%), and 0 are too large in size; the changes between them are 92% off (mark 50%), and 13 of 17 go the right way. This missed our marks. A search with twice the effort, from another seed, found a lower form, by over 0.02 J/m², in 3 of 34 films with an ending or moved ions that keep their phase. The largest gain was 0.09 J/m², or 8% of their mean surface energy. The records give the forms so found, but a film with no such start may have missed as much."], "members": [{"member": "1 × (H2O taken up) on each face", "note": "A film that we count as having left this phase is 0.07 J/m² lower in r²SCAN+rVV10. The bare film that its change counts from is only metastable, 0.30 J/m² over one that has left the phase, in r²SCAN+rVV10.", "r²SCAN+rVV10": -2.716, "r²SCAN": -2.672, "PBEsol": -2.479, "LDA": -2.636, "one-shot HSE06": -2.611}, {"member": "2 × (H2O taken up) on each face", "note": "A film that we count as having left this phase is 0.27 J/m² lower in r²SCAN+rVV10. Any faces with which it leaves its phase are passed over, so its faces needn't be those that it has at other thicknesses. The bare film that its change counts from is only metastable, 0.30 J/m² over one that has left the phase, in r²SCAN+rVV10.", "r²SCAN+rVV10": -2.136, "r²SCAN": -2.016, "PBEsol": -1.832, "LDA": -2.118, "one-shot HSE06": -1.857}, {"member": "3 × (H2O taken up) on each face", "note": "A film that we count as having left this phase is 0.47 J/m² lower in r²SCAN+rVV10. Any faces with which it leaves its phase are passed over, so its faces needn't be those that it has at other thicknesses. The bare film that its change counts from is only metastable, 0.30 J/m² over one that has left the phase, in r²SCAN+rVV10. Some of its molecules are on no cation, and its levels depend on how those are turned, so they aren't compared.", "r²SCAN+rVV10": -1.679, "r²SCAN": -1.567, "PBEsol": -1.462, "LDA": -1.753, "one-shot HSE06": -1.427}, {"member": "4 × (H2O taken up) on each face", "note": "A film that we count as having left this phase is 0.34 J/m² lower in r²SCAN+rVV10. Any faces with which it leaves its phase are passed over, so its faces needn't be those that it has at other thicknesses. The bare film that its change counts from is only metastable, 0.30 J/m² over one that has left the phase, in r²SCAN+rVV10.", "r²SCAN+rVV10": -1.544, "r²SCAN": -1.396, "PBEsol": -1.353, "LDA": -1.732, "one-shot HSE06": -1.192}, {"member": "5 × (H2O taken up) on each face", "note": "It has left its phase, as it was cut, and its middle fits the polar orthorhombic (Pca2₁) crystal. The bare film that its change counts from is only metastable, 0.30 J/m² over one that has left the phase, in r²SCAN+rVV10. Some of its molecules are on no cation, and its levels depend on how those are turned, so they aren't compared.", "r²SCAN+rVV10": -1.51, "r²SCAN": -1.377, "PBEsol": -1.354, "LDA": -1.715, "one-shot HSE06": -1.21}], "agreement": {"margin": 0.03, "all methods": {"on_each_member's_sign": {"agree": 5, "disagree": 0}, "on_each_pair's_order": {"agree": 8, "disagree": 0, "too_close_to_tell": 2}}, "r²SCAN against r²SCAN+rVV10": {"on_each_member's_sign": {"agree": 5, "disagree": 0}, "on_each_pair's_order": {"agree": 9, "disagree": 0, "too_close_to_tell": 1}, "mean_difference": 0.111, "mean_absolute_difference_as_percent_of_the_mean_size": 5.8, "mean_absolute_difference_in_changes_between_members_as_percent_of_their_mean_size": 7.6}, "PBEsol against r²SCAN+rVV10": {"on_each_member's_sign": {"agree": 5, "disagree": 0}, "on_each_pair's_order": {"agree": 9, "disagree": 0, "too_close_to_tell": 1}, "mean_difference": 0.221, "mean_absolute_difference_as_percent_of_the_mean_size": 11.5, "mean_absolute_difference_in_changes_between_members_as_percent_of_their_mean_size": 11.4}, "LDA against r²SCAN+rVV10": {"on_each_member's_sign": {"agree": 5, "disagree": 0}, "on_each_pair's_order": {"agree": 8, "disagree": 0, "too_close_to_tell": 2}, "mean_difference": -0.0738, "mean_absolute_difference_as_percent_of_the_mean_size": 5.9, "mean_absolute_difference_in_changes_between_members_as_percent_of_their_mean_size": 25.8}, "one-shot HSE06 against r²SCAN+rVV10": {"on_each_member's_sign": {"agree": 5, "disagree": 0}, "on_each_pair's_order": {"agree": 9, "disagree": 0, "too_close_to_tell": 1}, "mean_difference": 0.258, "mean_absolute_difference_as_percent_of_the_mean_size": 13.4, "mean_absolute_difference_in_changes_between_members_as_percent_of_their_mean_size": 18.0}}}, {"quantity": "the mean surface energy of its two faces, against free HF at 0 K, in J/m²", "methods_and_checks": ["Single points, in VASP unless another code is named, on r²SCAN+rVV10 structures that the learned potential PET-MAD searched, at 0 K with static nuclei. One-shot HSE06 is HSE06's energy and levels on r²SCAN+rVV10's orbitals, without self-consistency. It hasn't been checked against measurements. A search with twice the effort, from another seed, found a lower form, by over 0.02 J/m², in 3 of 34 films with an ending or moved ions that keep their phase. The largest gain was 0.09 J/m², or 8% of their mean surface energy. The records give the forms so found, but a film with no such start may have missed as much."], "members": [{"member": "1 × (HF taken up) on each face", "note": "A film that we count as having left this phase is 0.21 J/m² lower in r²SCAN+rVV10. Any faces with which it leaves its phase are passed over, so its faces needn't be those that it has at other thicknesses. The bare film that its change counts from is only metastable, 0.30 J/m² over one that has left the phase, in r²SCAN+rVV10.", "r²SCAN+rVV10": 0.677, "r²SCAN": 0.432, "PBEsol": 0.411, "LDA": 0.568, "one-shot HSE06": 0.328, "HSE06": 0.325}, {"member": "3 × (HF taken up) on each face", "note": "A film that we count as having left this phase is 0.31 J/m² lower in r²SCAN+rVV10. Any faces with which it leaves its phase are passed over, so its faces needn't be those that it has at other thicknesses. The bare film that its change counts from is only metastable, 0.30 J/m² over one that has left the phase, in r²SCAN+rVV10.", "r²SCAN+rVV10": -0.942, "r²SCAN": -1.074, "PBEsol": -0.957, "LDA": -1.127, "one-shot HSE06": -0.971}], "agreement": {"margin": 0.02, "all methods": {"on_each_member's_sign": {"agree": 2, "disagree": 0}, "on_each_pair's_order": {"agree": 1, "disagree": 0}}, "r²SCAN against r²SCAN+rVV10": {"on_each_member's_sign": {"agree": 2, "disagree": 0}, "on_each_pair's_order": {"agree": 1, "disagree": 0}, "mean_difference": -0.189, "mean_absolute_difference_as_percent_of_the_mean_size": 23.3, "mean_absolute_difference_in_changes_between_members_as_percent_of_their_mean_size": 7.0}, "PBEsol against r²SCAN+rVV10": {"on_each_member's_sign": {"agree": 2, "disagree": 0}, "on_each_pair's_order": {"agree": 1, "disagree": 0}, "mean_difference": -0.141, "mean_absolute_difference_as_percent_of_the_mean_size": 17.4, "mean_absolute_difference_in_changes_between_members_as_percent_of_their_mean_size": 15.5}, "LDA against r²SCAN+rVV10": {"on_each_member's_sign": {"agree": 2, "disagree": 0}, "on_each_pair's_order": {"agree": 1, "disagree": 0}, "mean_difference": -0.147, "mean_absolute_difference_as_percent_of_the_mean_size": 18.2, "mean_absolute_difference_in_changes_between_members_as_percent_of_their_mean_size": 4.7}, "one-shot HSE06 against r²SCAN+rVV10": {"on_each_member's_sign": {"agree": 2, "disagree": 0}, "on_each_pair's_order": {"agree": 1, "disagree": 0}, "mean_difference": -0.189, "mean_absolute_difference_as_percent_of_the_mean_size": 23.3, "mean_absolute_difference_in_changes_between_members_as_percent_of_their_mean_size": 19.8}}}, {"quantity": "the film's energy over the compound's usual crystal, against free HF at 0 K, in meV per cation", "methods_and_checks": ["Single points, in VASP unless another code is named, on r²SCAN+rVV10 structures that the learned potential PET-MAD searched, at 0 K with static nuclei. One-shot HSE06 is HSE06's energy and levels on r²SCAN+rVV10's orbitals, without self-consistency. It hasn't been checked against measurements. A search with twice the effort, from another seed, found a lower form, by over 0.02 J/m², in 3 of 34 films with an ending or moved ions that keep their phase. The largest gain was 0.09 J/m², or 8% of their mean surface energy. The records give the forms so found, but a film with no such start may have missed as much."], "members": [{"member": "1 × (HF taken up) on each face", "note": "A film that we count as having left this phase is 0.21 J/m² lower in r²SCAN+rVV10. Any faces with which it leaves its phase are passed over, so its faces needn't be those that it has at other thicknesses. The bare film that its change counts from is only metastable, 0.30 J/m² over one that has left the phase, in r²SCAN+rVV10.", "r²SCAN+rVV10": 319.7, "r²SCAN": 270.0, "PBEsol": 251.4, "LDA": 275.7, "one-shot HSE06": 248.6, "HSE06": 247.0}, {"member": "3 × (HF taken up) on each face", "note": "A film that we count as having left this phase is 0.31 J/m² lower in r²SCAN+rVV10. Any faces with which it leaves its phase are passed over, so its faces needn't be those that it has at other thicknesses. The bare film that its change counts from is only metastable, 0.30 J/m² over one that has left the phase, in r²SCAN+rVV10.", "r²SCAN+rVV10": -139.6, "r²SCAN": -157.3, "PBEsol": -136.8, "LDA": -205.1, "one-shot HSE06": -120.1}], "agreement": {"margin": 3.0, "all methods": {"on_each_member's_sign": {"agree": 2, "disagree": 0}, "on_each_pair's_order": {"agree": 1, "disagree": 0}}, "r²SCAN against r²SCAN+rVV10": {"on_each_member's_sign": {"agree": 2, "disagree": 0}, "on_each_pair's_order": {"agree": 1, "disagree": 0}, "mean_difference": -33.7, "mean_absolute_difference_as_percent_of_the_mean_size": 14.7, "mean_absolute_difference_in_changes_between_members_as_percent_of_their_mean_size": 7.0}, "PBEsol against r²SCAN+rVV10": {"on_each_member's_sign": {"agree": 2, "disagree": 0}, "on_each_pair's_order": {"agree": 1, "disagree": 0}, "mean_difference": -32.8, "mean_absolute_difference_as_percent_of_the_mean_size": 15.5, "mean_absolute_difference_in_changes_between_members_as_percent_of_their_mean_size": 15.5}, "LDA against r²SCAN+rVV10": {"on_each_member's_sign": {"agree": 2, "disagree": 0}, "on_each_pair's_order": {"agree": 1, "disagree": 0}, "mean_difference": -54.8, "mean_absolute_difference_as_percent_of_the_mean_size": 23.8, "mean_absolute_difference_in_changes_between_members_as_percent_of_their_mean_size": 4.7}, "one-shot HSE06 against r²SCAN+rVV10": {"on_each_member's_sign": {"agree": 2, "disagree": 0}, "on_each_pair's_order": {"agree": 1, "disagree": 0}, "mean_difference": -25.8, "mean_absolute_difference_as_percent_of_the_mean_size": 19.7, "mean_absolute_difference_in_changes_between_members_as_percent_of_their_mean_size": 19.7}}}, {"quantity": "the energy of the change from the bare film, against free HF at 0 K, in eV for each (HF taken up)", "methods_and_checks": ["Single points, in VASP unless another code is named, on r²SCAN+rVV10 structures that the learned potential PET-MAD searched, at 0 K with static nuclei. One-shot HSE06 is HSE06's energy and levels on r²SCAN+rVV10's orbitals, without self-consistency. It hasn't been checked against measurements. A search with twice the effort, from another seed, found a lower form, by over 0.02 J/m², in 3 of 34 films with an ending or moved ions that keep their phase. The largest gain was 0.09 J/m², or 8% of their mean surface energy. The records give the forms so found, but a film with no such start may have missed as much."], "members": [{"member": "1 × (HF taken up) on each face", "note": "A film that we count as having left this phase is 0.21 J/m² lower in r²SCAN+rVV10. Any faces with which it leaves its phase are passed over, so its faces needn't be those that it has at other thicknesses. The bare film that its change counts from is only metastable, 0.30 J/m² over one that has left the phase, in r²SCAN+rVV10.", "r²SCAN+rVV10": -3.202, "r²SCAN": -3.183, "PBEsol": -2.934, "LDA": -3.052, "one-shot HSE06": -3.098, "HSE06": -3.091}, {"member": "3 × (HF taken up) on each face", "note": "A film that we count as having left this phase is 0.31 J/m² lower in r²SCAN+rVV10. Any faces with which it leaves its phase are passed over, so its faces needn't be those that it has at other thicknesses. The bare film that its change counts from is only metastable, 0.30 J/m² over one that has left the phase, in r²SCAN+rVV10.", "r²SCAN+rVV10": -2.292, "r²SCAN": -2.2, "PBEsol": -2.013, "LDA": -2.299, "one-shot HSE06": -2.016}], "agreement": {"margin": 0.03, "all methods": {"on_each_member's_sign": {"agree": 2, "disagree": 0}, "on_each_pair's_order": {"agree": 1, "disagree": 0}}, "r²SCAN against r²SCAN+rVV10": {"on_each_member's_sign": {"agree": 2, "disagree": 0}, "on_each_pair's_order": {"agree": 1, "disagree": 0}, "mean_difference": 0.0555, "mean_absolute_difference_as_percent_of_the_mean_size": 2.0, "mean_absolute_difference_in_changes_between_members_as_percent_of_their_mean_size": 8.0}, "PBEsol against r²SCAN+rVV10": {"on_each_member's_sign": {"agree": 2, "disagree": 0}, "on_each_pair's_order": {"agree": 1, "disagree": 0}, "mean_difference": 0.273, "mean_absolute_difference_as_percent_of_the_mean_size": 10.0, "mean_absolute_difference_in_changes_between_members_as_percent_of_their_mean_size": 1.2}, "LDA against r²SCAN+rVV10": {"on_each_member's_sign": {"agree": 2, "disagree": 0}, "on_each_pair's_order": {"agree": 1, "disagree": 0}, "mean_difference": 0.0715, "mean_absolute_difference_as_percent_of_the_mean_size": 2.9, "mean_absolute_difference_in_changes_between_members_as_percent_of_their_mean_size": 17.3}, "one-shot HSE06 against r²SCAN+rVV10": {"on_each_member's_sign": {"agree": 2, "disagree": 0}, "on_each_pair's_order": {"agree": 1, "disagree": 0}, "mean_difference": 0.19, "mean_absolute_difference_as_percent_of_the_mean_size": 6.9, "mean_absolute_difference_in_changes_between_members_as_percent_of_their_mean_size": 18.9}}}, {"quantity": "the mean surface energy of its two faces, against free HCl at 0 K, in J/m²", "methods_and_checks": ["Single points, in VASP unless another code is named, on r²SCAN+rVV10 structures that the learned potential PET-MAD searched, at 0 K with static nuclei. One-shot HSE06 is HSE06's energy and levels on r²SCAN+rVV10's orbitals, without self-consistency. It hasn't been checked against measurements. A search with twice the effort, from another seed, found a lower form, by over 0.02 J/m², in 3 of 34 films with an ending or moved ions that keep their phase. The largest gain was 0.09 J/m², or 8% of their mean surface energy. The records give the forms so found, but a film with no such start may have missed as much."], "members": [{"member": "1 × (HCl taken up) on each face", "note": "A film that we count as having left this phase is 0.28 J/m² lower in r²SCAN+rVV10. Any faces with which it leaves its phase are passed over, so its faces needn't be those that it has at other thicknesses. The bare film that its change counts from is only metastable, 0.30 J/m² over one that has left the phase, in r²SCAN+rVV10.", "r²SCAN+rVV10": 0.788, "r²SCAN": 0.571, "PBEsol": 0.537, "LDA": 0.694, "one-shot HSE06": 0.448}, {"member": "3 × (HCl taken up) on each face", "note": "A film that we count as having left this phase is 0.26 J/m² lower in r²SCAN+rVV10. Any faces with which it leaves its phase are passed over, so its faces needn't be those that it has at other thicknesses. The bare film that its change counts from is only metastable, 0.30 J/m² over one that has left the phase, in r²SCAN+rVV10.", "r²SCAN+rVV10": -0.282, "r²SCAN": -0.266, "PBEsol": -0.352, "LDA": -0.626, "one-shot HSE06": -0.197}], "agreement": {"margin": 0.02, "all methods": {"on_each_member's_sign": {"agree": 2, "disagree": 0}, "on_each_pair's_order": {"agree": 1, "disagree": 0}}, "r²SCAN against r²SCAN+rVV10": {"on_each_member's_sign": {"agree": 2, "disagree": 0}, "on_each_pair's_order": {"agree": 1, "disagree": 0}, "mean_difference": -0.101, "mean_absolute_difference_as_percent_of_the_mean_size": 21.8, "mean_absolute_difference_in_changes_between_members_as_percent_of_their_mean_size": 21.8}, "PBEsol against r²SCAN+rVV10": {"on_each_member's_sign": {"agree": 2, "disagree": 0}, "on_each_pair's_order": {"agree": 1, "disagree": 0}, "mean_difference": -0.161, "mean_absolute_difference_as_percent_of_the_mean_size": 30.0, "mean_absolute_difference_in_changes_between_members_as_percent_of_their_mean_size": 16.9}, "LDA against r²SCAN+rVV10": {"on_each_member's_sign": {"agree": 2, "disagree": 0}, "on_each_pair's_order": {"agree": 1, "disagree": 0}, "mean_difference": -0.219, "mean_absolute_difference_as_percent_of_the_mean_size": 40.9, "mean_absolute_difference_in_changes_between_members_as_percent_of_their_mean_size": 23.4}, "one-shot HSE06 against r²SCAN+rVV10": {"on_each_member's_sign": {"agree": 2, "disagree": 0}, "on_each_pair's_order": {"agree": 1, "disagree": 0}, "mean_difference": -0.128, "mean_absolute_difference_as_percent_of_the_mean_size": 39.7, "mean_absolute_difference_in_changes_between_members_as_percent_of_their_mean_size": 39.7}}}, {"quantity": "the film's energy over the compound's usual crystal, against free HCl at 0 K, in meV per cation", "methods_and_checks": ["Single points, in VASP unless another code is named, on r²SCAN+rVV10 structures that the learned potential PET-MAD searched, at 0 K with static nuclei. One-shot HSE06 is HSE06's energy and levels on r²SCAN+rVV10's orbitals, without self-consistency. It hasn't been checked against measurements. A search with twice the effort, from another seed, found a lower form, by over 0.02 J/m², in 3 of 34 films with an ending or moved ions that keep their phase. The largest gain was 0.09 J/m², or 8% of their mean surface energy. The records give the forms so found, but a film with no such start may have missed as much."], "members": [{"member": "1 × (HCl taken up) on each face", "note": "A film that we count as having left this phase is 0.28 J/m² lower in r²SCAN+rVV10. Any faces with which it leaves its phase are passed over, so its faces needn't be those that it has at other thicknesses. The bare film that its change counts from is only metastable, 0.30 J/m² over one that has left the phase, in r²SCAN+rVV10.", "r²SCAN+rVV10": 351.3, "r²SCAN": 309.6, "PBEsol": 287.3, "LDA": 311.3, "one-shot HSE06": 282.5}, {"member": "3 × (HCl taken up) on each face", "note": "A film that we count as having left this phase is 0.26 J/m² lower in r²SCAN+rVV10. Any faces with which it leaves its phase are passed over, so its faces needn't be those that it has at other thicknesses. The bare film that its change counts from is only metastable, 0.30 J/m² over one that has left the phase, in r²SCAN+rVV10.", "r²SCAN+rVV10": 47.7, "r²SCAN": 72.0, "PBEsol": 34.8, "LDA": -63.0, "one-shot HSE06": 99.5}], "agreement": {"margin": 3.0, "all methods": {"on_each_member's_sign": {"agree": 1, "disagree": 1}, "on_each_pair's_order": {"agree": 1, "disagree": 0}}, "r²SCAN against r²SCAN+rVV10": {"on_each_member's_sign": {"agree": 2, "disagree": 0}, "on_each_pair's_order": {"agree": 1, "disagree": 0}, "mean_difference": -8.7, "mean_absolute_difference_as_percent_of_the_mean_size": 16.5, "mean_absolute_difference_in_changes_between_members_as_percent_of_their_mean_size": 21.7}, "PBEsol against r²SCAN+rVV10": {"on_each_member's_sign": {"agree": 2, "disagree": 0}, "on_each_pair's_order": {"agree": 1, "disagree": 0}, "mean_difference": -38.5, "mean_absolute_difference_as_percent_of_the_mean_size": 19.3, "mean_absolute_difference_in_changes_between_members_as_percent_of_their_mean_size": 16.8}, "LDA against r²SCAN+rVV10": {"on_each_member's_sign": {"agree": 1, "disagree": 1}, "on_each_pair's_order": {"agree": 1, "disagree": 0}, "mean_difference": -75.3, "mean_absolute_difference_as_percent_of_the_mean_size": 37.8, "mean_absolute_difference_in_changes_between_members_as_percent_of_their_mean_size": 23.3}, "one-shot HSE06 against r²SCAN+rVV10": {"on_each_member's_sign": {"agree": 2, "disagree": 0}, "on_each_pair's_order": {"agree": 1, "disagree": 0}, "mean_difference": -8.5, "mean_absolute_difference_as_percent_of_the_mean_size": 30.2, "mean_absolute_difference_in_changes_between_members_as_percent_of_their_mean_size": 39.7}}}, {"quantity": "the energy of the change from the bare film, against free HCl at 0 K, in eV for each (HCl taken up)", "methods_and_checks": ["Single points, in VASP unless another code is named, on r²SCAN+rVV10 structures that the learned potential PET-MAD searched, at 0 K with static nuclei. One-shot HSE06 is HSE06's energy and levels on r²SCAN+rVV10's orbitals, without self-consistency. It hasn't been checked against measurements. A search with twice the effort, from another seed, found a lower form, by over 0.02 J/m², in 3 of 34 films with an ending or moved ions that keep their phase. The largest gain was 0.09 J/m², or 8% of their mean surface energy. The records give the forms so found, but a film with no such start may have missed as much."], "members": [{"member": "1 × (HCl taken up) on each face", "note": "A film that we count as having left this phase is 0.28 J/m² lower in r²SCAN+rVV10. Any faces with which it leaves its phase are passed over, so its faces needn't be those that it has at other thicknesses. The bare film that its change counts from is only metastable, 0.30 J/m² over one that has left the phase, in r²SCAN+rVV10.", "r²SCAN+rVV10": -2.949, "r²SCAN": -2.866, "PBEsol": -2.647, "LDA": -2.767, "one-shot HSE06": -2.827}, {"member": "3 × (HCl taken up) on each face", "note": "A film that we count as having left this phase is 0.26 J/m² lower in r²SCAN+rVV10. Any faces with which it leaves its phase are passed over, so its faces needn't be those that it has at other thicknesses. The bare film that its change counts from is only metastable, 0.30 J/m² over one that has left the phase, in r²SCAN+rVV10.", "r²SCAN+rVV10": -1.793, "r²SCAN": -1.589, "PBEsol": -1.556, "LDA": -1.921, "one-shot HSE06": -1.43}], "agreement": {"margin": 0.03, "all methods": {"on_each_member's_sign": {"agree": 2, "disagree": 0}, "on_each_pair's_order": {"agree": 1, "disagree": 0}}, "r²SCAN against r²SCAN+rVV10": {"on_each_member's_sign": {"agree": 2, "disagree": 0}, "on_each_pair's_order": {"agree": 1, "disagree": 0}, "mean_difference": 0.143, "mean_absolute_difference_as_percent_of_the_mean_size": 6.1, "mean_absolute_difference_in_changes_between_members_as_percent_of_their_mean_size": 10.5}, "PBEsol against r²SCAN+rVV10": {"on_each_member's_sign": {"agree": 2, "disagree": 0}, "on_each_pair's_order": {"agree": 1, "disagree": 0}, "mean_difference": 0.269, "mean_absolute_difference_as_percent_of_the_mean_size": 11.4, "mean_absolute_difference_in_changes_between_members_as_percent_of_their_mean_size": 5.6}, "LDA against r²SCAN+rVV10": {"on_each_member's_sign": {"agree": 2, "disagree": 0}, "on_each_pair's_order": {"agree": 1, "disagree": 0}, "mean_difference": 0.027, "mean_absolute_difference_as_percent_of_the_mean_size": 6.5, "mean_absolute_difference_in_changes_between_members_as_percent_of_their_mean_size": 26.8}, "one-shot HSE06 against r²SCAN+rVV10": {"on_each_member's_sign": {"agree": 2, "disagree": 0}, "on_each_pair's_order": {"agree": 1, "disagree": 0}, "mean_difference": 0.242, "mean_absolute_difference_as_percent_of_the_mean_size": 10.2, "mean_absolute_difference_in_changes_between_members_as_percent_of_their_mean_size": 20.8}}}, {"quantity": "the film's energy over the compound's usual crystal, against free NH3 at 0 K, in meV per cation", "methods_and_checks": ["Single points, in VASP unless another code is named, on r²SCAN+rVV10 structures that the learned potential PET-MAD searched, at 0 K with static nuclei. One-shot HSE06 is HSE06's energy and levels on r²SCAN+rVV10's orbitals, without self-consistency. r²SCAN+rVV10's adsorption energies of water, with no vibrations, against 10 heats measured on oxides' powders: 39% off on average (our mark is 25%), and 10 are too large in size; the changes between them are 59% off (mark 50%), and 26 of 33 go the right way. This missed our marks. r²SCAN+rVV10's adsorption energies of water and ammonia, with no vibrations, against 6 from thermal desorption off single faces of TiO2 and MgO: 24% off on average (our mark is 25%), and 5 are too large in size; the changes between them are 40% off (mark 50%), and 6 of 6 go the right way. This met our marks. r²SCAN+rVV10's surface energies with water, against 7 measured on powders: 62% off on average (our mark is 25%), and 0 are too large in size; the changes between them are 92% off (mark 50%), and 13 of 17 go the right way. This missed our marks. A search with twice the effort, from another seed, found a lower form, by over 0.02 J/m², in 3 of 34 films with an ending or moved ions that keep their phase. The largest gain was 0.09 J/m², or 8% of their mean surface energy. The records give the forms so found, but a film with no such start may have missed as much."], "members": [{"member": "1 × (NH3 taken up) on each face", "note": "A film that we count as having left this phase is 0.11 J/m² lower in r²SCAN+rVV10. Any faces with which it leaves its phase are passed over, so its faces needn't be those that it has at other thicknesses. The bare film that its change counts from is only metastable, 0.30 J/m² over one that has left the phase, in r²SCAN+rVV10.", "r²SCAN+rVV10": 472.1, "r²SCAN": 428.7, "PBEsol": 400.4, "LDA": 421.1, "one-shot HSE06": 400.0}, {"member": "3 × (NH3 taken up) on each face", "note": "It has left its phase, as it was cut, and its middle fits the polar orthorhombic (Pca2₁) crystal. The bare film that its change counts from is only metastable, 0.30 J/m² over one that has left the phase, in r²SCAN+rVV10. Some of its molecules are on no cation, and its levels depend on how those are turned, so they aren't compared.", "r²SCAN+rVV10": 140.6, "r²SCAN": 147.4, "PBEsol": 116.0, "LDA": 37.5, "one-shot HSE06": 166.8}], "agreement": {"margin": 3.0, "all methods": {"on_each_member's_sign": {"agree": 2, "disagree": 0}, "on_each_pair's_order": {"agree": 1, "disagree": 0}}, "r²SCAN against r²SCAN+rVV10": {"on_each_member's_sign": {"agree": 2, "disagree": 0}, "on_each_pair's_order": {"agree": 1, "disagree": 0}, "mean_difference": -18.3, "mean_absolute_difference_as_percent_of_the_mean_size": 8.2, "mean_absolute_difference_in_changes_between_members_as_percent_of_their_mean_size": 15.1}, "PBEsol against r²SCAN+rVV10": {"on_each_member's_sign": {"agree": 2, "disagree": 0}, "on_each_pair's_order": {"agree": 1, "disagree": 0}, "mean_difference": -48.2, "mean_absolute_difference_as_percent_of_the_mean_size": 15.7, "mean_absolute_difference_in_changes_between_members_as_percent_of_their_mean_size": 14.2}, "LDA against r²SCAN+rVV10": {"on_each_member's_sign": {"agree": 2, "disagree": 0}, "on_each_pair's_order": {"agree": 1, "disagree": 0}, "mean_difference": -77.0, "mean_absolute_difference_as_percent_of_the_mean_size": 25.2, "mean_absolute_difference_in_changes_between_members_as_percent_of_their_mean_size": 15.7}, "one-shot HSE06 against r²SCAN+rVV10": {"on_each_member's_sign": {"agree": 2, "disagree": 0}, "on_each_pair's_order": {"agree": 1, "disagree": 0}, "mean_difference": -23.0, "mean_absolute_difference_as_percent_of_the_mean_size": 16.0, "mean_absolute_difference_in_changes_between_members_as_percent_of_their_mean_size": 29.7}}}, {"quantity": "the energy of the change from the bare film, against free NH3 at 0 K, in eV for each (NH3 taken up)", "methods_and_checks": ["Single points, in VASP unless another code is named, on r²SCAN+rVV10 structures that the learned potential PET-MAD searched, at 0 K with static nuclei. One-shot HSE06 is HSE06's energy and levels on r²SCAN+rVV10's orbitals, without self-consistency. r²SCAN+rVV10's adsorption energies of water, with no vibrations, against 10 heats measured on oxides' powders: 39% off on average (our mark is 25%), and 10 are too large in size; the changes between them are 59% off (mark 50%), and 26 of 33 go the right way. This missed our marks. r²SCAN+rVV10's adsorption energies of water and ammonia, with no vibrations, against 6 from thermal desorption off single faces of TiO2 and MgO: 24% off on average (our mark is 25%), and 5 are too large in size; the changes between them are 40% off (mark 50%), and 6 of 6 go the right way. This met our marks. r²SCAN+rVV10's surface energies with water, against 7 measured on powders: 62% off on average (our mark is 25%), and 0 are too large in size; the changes between them are 92% off (mark 50%), and 13 of 17 go the right way. This missed our marks. A search with twice the effort, from another seed, found a lower form, by over 0.02 J/m², in 3 of 34 films with an ending or moved ions that keep their phase. The largest gain was 0.09 J/m², or 8% of their mean surface energy. The records give the forms so found, but a film with no such start may have missed as much."], "members": [{"member": "1 × (NH3 taken up) on each face", "note": "A film that we count as having left this phase is 0.11 J/m² lower in r²SCAN+rVV10. Any faces with which it leaves its phase are passed over, so its faces needn't be those that it has at other thicknesses. The bare film that its change counts from is only metastable, 0.30 J/m² over one that has left the phase, in r²SCAN+rVV10.", "r²SCAN+rVV10": -1.983, "r²SCAN": -1.913, "PBEsol": -1.742, "LDA": -1.889, "one-shot HSE06": -1.887}, {"member": "3 × (NH3 taken up) on each face", "note": "It has left its phase, as it was cut, and its middle fits the polar orthorhombic (Pca2₁) crystal. The bare film that its change counts from is only metastable, 0.30 J/m² over one that has left the phase, in r²SCAN+rVV10. Some of its molecules are on no cation, and its levels depend on how those are turned, so they aren't compared.", "r²SCAN+rVV10": -1.545, "r²SCAN": -1.388, "PBEsol": -1.339, "LDA": -1.652, "one-shot HSE06": -1.251}], "agreement": {"margin": 0.03, "all methods": {"on_each_member's_sign": {"agree": 2, "disagree": 0}, "on_each_pair's_order": {"agree": 1, "disagree": 0}}, "r²SCAN against r²SCAN+rVV10": {"on_each_member's_sign": {"agree": 2, "disagree": 0}, "on_each_pair's_order": {"agree": 1, "disagree": 0}, "mean_difference": 0.114, "mean_absolute_difference_as_percent_of_the_mean_size": 6.4, "mean_absolute_difference_in_changes_between_members_as_percent_of_their_mean_size": 19.9}, "PBEsol against r²SCAN+rVV10": {"on_each_member's_sign": {"agree": 2, "disagree": 0}, "on_each_pair's_order": {"agree": 1, "disagree": 0}, "mean_difference": 0.224, "mean_absolute_difference_as_percent_of_the_mean_size": 12.7, "mean_absolute_difference_in_changes_between_members_as_percent_of_their_mean_size": 8.0}, "LDA against r²SCAN+rVV10": {"on_each_member's_sign": {"agree": 2, "disagree": 0}, "on_each_pair's_order": {"agree": 1, "disagree": 0}, "mean_difference": -0.0065, "mean_absolute_difference_as_percent_of_the_mean_size": 5.7, "mean_absolute_difference_in_changes_between_members_as_percent_of_their_mean_size": 45.9}, "one-shot HSE06 against r²SCAN+rVV10": {"on_each_member's_sign": {"agree": 2, "disagree": 0}, "on_each_pair's_order": {"agree": 1, "disagree": 0}, "mean_difference": 0.195, "mean_absolute_difference_as_percent_of_the_mean_size": 11.1, "mean_absolute_difference_in_changes_between_members_as_percent_of_their_mean_size": 45.2}}}, {"quantity": "the mean surface energy of its two faces, against free HF and H2O at 0 K, in J/m²", "methods_and_checks": ["Single points, in VASP unless another code is named, on r²SCAN+rVV10 structures that the learned potential PET-MAD searched, at 0 K with static nuclei. One-shot HSE06 is HSE06's energy and levels on r²SCAN+rVV10's orbitals, without self-consistency. It hasn't been checked against measurements. A search with twice the effort, from another seed, found a lower form, by over 0.02 J/m², in 3 of 34 films with an ending or moved ions that keep their phase. The largest gain was 0.09 J/m², or 8% of their mean surface energy. The records give the forms so found, but a film with no such start may have missed as much."], "members": [{"member": "1 × (O replaced by 2 F) on each face", "note": "A film that we count as having left this phase is 0.21 J/m² lower in r²SCAN+rVV10. Any faces with which it leaves its phase are passed over, so its faces needn't be those that it has at other thicknesses. The bare film that its change counts from is only metastable, 0.30 J/m² over one that has left the phase, in r²SCAN+rVV10.", "r²SCAN+rVV10": 0.542, "r²SCAN": 0.284, "PBEsol": 0.299, "LDA": 0.492, "one-shot HSE06": 0.188, "HSE06": 0.185}, {"member": "2 × (O replaced by 2 F) on each face", "note": "A film that we count as having left this phase is 0.12 J/m² lower in r²SCAN+rVV10. Any faces with which it leaves its phase are passed over, so its faces needn't be those that it has at other thicknesses. The bare film that its change counts from is only metastable, 0.30 J/m² over one that has left the phase, in r²SCAN+rVV10.", "r²SCAN+rVV10": -0.474, "r²SCAN": -0.697, "PBEsol": -0.554, "LDA": -0.492, "one-shot HSE06": -0.687}, {"member": "3 × (O replaced by 2 F) on each face", "note": "A film that we count as having left this phase is 0.03 J/m² lower in r²SCAN+rVV10. It was cut through a plane of cations, which left at least one face grooved or stepped, with its outer plane only partly filled. Its layers here are equal groups of cations in order of their heights as cut, and one may span two planes. It lies on another cut of the crystal than the one that breaks the fewest bonds, on which it ended higher or left its phase. Like films may lie on either cut, and a difference between them can be mainly due to that. The bare film that its change counts from lies on another cut of the crystal, so that change includes rearranging the film from one cut to the other. The bare film that its change counts from is only metastable, 0.30 J/m² over one that has left the phase, in r²SCAN+rVV10.", "r²SCAN+rVV10": -1.154, "r²SCAN": -1.358, "PBEsol": -1.111, "LDA": -1.177, "one-shot HSE06": -1.228}], "agreement": {"margin": 0.02, "all methods": {"on_each_member's_sign": {"agree": 3, "disagree": 0}, "on_each_pair's_order": {"agree": 3, "disagree": 0}}, "r²SCAN against r²SCAN+rVV10": {"on_each_member's_sign": {"agree": 3, "disagree": 0}, "on_each_pair's_order": {"agree": 3, "disagree": 0}, "mean_difference": -0.228, "mean_absolute_difference_as_percent_of_the_mean_size": 31.6, "mean_absolute_difference_in_changes_between_members_as_percent_of_their_mean_size": 3.2}, "PBEsol against r²SCAN+rVV10": {"on_each_member's_sign": {"agree": 3, "disagree": 0}, "on_each_pair's_order": {"agree": 3, "disagree": 0}, "mean_difference": -0.0933, "mean_absolute_difference_as_percent_of_the_mean_size": 16.9, "mean_absolute_difference_in_changes_between_members_as_percent_of_their_mean_size": 16.9}, "LDA against r²SCAN+rVV10": {"on_each_member's_sign": {"agree": 3, "disagree": 0}, "on_each_pair's_order": {"agree": 3, "disagree": 0}, "mean_difference": -0.0303, "mean_absolute_difference_as_percent_of_the_mean_size": 4.2, "mean_absolute_difference_in_changes_between_members_as_percent_of_their_mean_size": 1.9}, "one-shot HSE06 against r²SCAN+rVV10": {"on_each_member's_sign": {"agree": 3, "disagree": 0}, "on_each_pair's_order": {"agree": 3, "disagree": 0}, "mean_difference": -0.214, "mean_absolute_difference_as_percent_of_the_mean_size": 29.5, "mean_absolute_difference_in_changes_between_members_as_percent_of_their_mean_size": 16.5}}}, {"quantity": "the film's energy over the compound's usual crystal, against free HF and H2O at 0 K, in meV per cation", "methods_and_checks": ["Single points, in VASP unless another code is named, on r²SCAN+rVV10 structures that the learned potential PET-MAD searched, at 0 K with static nuclei. One-shot HSE06 is HSE06's energy and levels on r²SCAN+rVV10's orbitals, without self-consistency. It hasn't been checked against measurements. A search with twice the effort, from another seed, found a lower form, by over 0.02 J/m², in 3 of 34 films with an ending or moved ions that keep their phase. The largest gain was 0.09 J/m², or 8% of their mean surface energy. The records give the forms so found, but a film with no such start may have missed as much."], "members": [{"member": "1 × (O replaced by 2 F) on each face", "note": "A film that we count as having left this phase is 0.21 J/m² lower in r²SCAN+rVV10. Any faces with which it leaves its phase are passed over, so its faces needn't be those that it has at other thicknesses. The bare film that its change counts from is only metastable, 0.30 J/m² over one that has left the phase, in r²SCAN+rVV10.", "r²SCAN+rVV10": 281.6, "r²SCAN": 228.0, "PBEsol": 219.7, "LDA": 254.2, "one-shot HSE06": 208.8, "HSE06": 207.3}, {"member": "2 × (O replaced by 2 F) on each face", "note": "A film that we count as having left this phase is 0.12 J/m² lower in r²SCAN+rVV10. Any faces with which it leaves its phase are passed over, so its faces needn't be those that it has at other thicknesses. The bare film that its change counts from is only metastable, 0.30 J/m² over one that has left the phase, in r²SCAN+rVV10.", "r²SCAN+rVV10": -6.8, "r²SCAN": -50.1, "PBEsol": -22.5, "LDA": -24.9, "one-shot HSE06": -39.5}, {"member": "3 × (O replaced by 2 F) on each face", "note": "A film that we count as having left this phase is 0.03 J/m² lower in r²SCAN+rVV10. It was cut through a plane of cations, which left at least one face grooved or stepped, with its outer plane only partly filled. Its layers here are equal groups of cations in order of their heights as cut, and one may span two planes. It lies on another cut of the crystal than the one that breaks the fewest bonds, on which it ended higher or left its phase. Like films may lie on either cut, and a difference between them can be mainly due to that. The bare film that its change counts from lies on another cut of the crystal, so that change includes rearranging the film from one cut to the other. The bare film that its change counts from is only metastable, 0.30 J/m² over one that has left the phase, in r²SCAN+rVV10.", "r²SCAN+rVV10": -199.7, "r²SCAN": -237.7, "PBEsol": -180.5, "LDA": -219.5, "one-shot HSE06": -192.9}], "agreement": {"margin": 3.0, "all methods": {"on_each_member's_sign": {"agree": 3, "disagree": 0}, "on_each_pair's_order": {"agree": 3, "disagree": 0}}, "r²SCAN against r²SCAN+rVV10": {"on_each_member's_sign": {"agree": 3, "disagree": 0}, "on_each_pair's_order": {"agree": 3, "disagree": 0}, "mean_difference": -45.0, "mean_absolute_difference_as_percent_of_the_mean_size": 27.6, "mean_absolute_difference_in_changes_between_members_as_percent_of_their_mean_size": 3.2}, "PBEsol against r²SCAN+rVV10": {"on_each_member's_sign": {"agree": 3, "disagree": 0}, "on_each_pair's_order": {"agree": 3, "disagree": 0}, "mean_difference": -19.5, "mean_absolute_difference_as_percent_of_the_mean_size": 19.8, "mean_absolute_difference_in_changes_between_members_as_percent_of_their_mean_size": 16.9}, "LDA against r²SCAN+rVV10": {"on_each_member's_sign": {"agree": 3, "disagree": 0}, "on_each_pair's_order": {"agree": 3, "disagree": 0}, "mean_difference": -21.8, "mean_absolute_difference_as_percent_of_the_mean_size": 13.4, "mean_absolute_difference_in_changes_between_members_as_percent_of_their_mean_size": 1.9}, "one-shot HSE06 against r²SCAN+rVV10": {"on_each_member's_sign": {"agree": 3, "disagree": 0}, "on_each_pair's_order": {"agree": 3, "disagree": 0}, "mean_difference": -32.9, "mean_absolute_difference_as_percent_of_the_mean_size": 23.0, "mean_absolute_difference_in_changes_between_members_as_percent_of_their_mean_size": 16.5}}}, {"quantity": "the energy of the change from the bare film, against free HF and H2O at 0 K, in eV for each (O replaced by 2 F)", "methods_and_checks": ["Single points, in VASP unless another code is named, on r²SCAN+rVV10 structures that the learned potential PET-MAD searched, at 0 K with static nuclei. One-shot HSE06 is HSE06's energy and levels on r²SCAN+rVV10's orbitals, without self-consistency. It hasn't been checked against measurements. A search with twice the effort, from another seed, found a lower form, by over 0.02 J/m², in 3 of 34 films with an ending or moved ions that keep their phase. The largest gain was 0.09 J/m², or 8% of their mean surface energy. The records give the forms so found, but a film with no such start may have missed as much."], "members": [{"member": "1 × (O replaced by 2 F) on each face", "note": "A film that we count as having left this phase is 0.21 J/m² lower in r²SCAN+rVV10. Any faces with which it leaves its phase are passed over, so its faces needn't be those that it has at other thicknesses. The bare film that its change counts from is only metastable, 0.30 J/m² over one that has left the phase, in r²SCAN+rVV10.", "r²SCAN+rVV10": -3.507, "r²SCAN": -3.519, "PBEsol": -3.187, "LDA": -3.224, "one-shot HSE06": -3.416, "HSE06": -3.409}, {"member": "2 × (O replaced by 2 F) on each face", "note": "A film that we count as having left this phase is 0.12 J/m² lower in r²SCAN+rVV10. Any faces with which it leaves its phase are passed over, so its faces needn't be those that it has at other thicknesses. The bare film that its change counts from is only metastable, 0.30 J/m² over one that has left the phase, in r²SCAN+rVV10.", "r²SCAN+rVV10": -2.907, "r²SCAN": -2.872, "PBEsol": -2.563, "LDA": -2.728, "one-shot HSE06": -2.701}, {"member": "3 × (O replaced by 2 F) on each face", "note": "A film that we count as having left this phase is 0.03 J/m² lower in r²SCAN+rVV10. It was cut through a plane of cations, which left at least one face grooved or stepped, with its outer plane only partly filled. Its layers here are equal groups of cations in order of their heights as cut, and one may span two planes. It lies on another cut of the crystal than the one that breaks the fewest bonds, on which it ended higher or left its phase. Like films may lie on either cut, and a difference between them can be mainly due to that. The bare film that its change counts from lies on another cut of the crystal, so that change includes rearranging the film from one cut to the other. The bare film that its change counts from is only metastable, 0.30 J/m² over one that has left the phase, in r²SCAN+rVV10.", "r²SCAN+rVV10": -2.453, "r²SCAN": -2.415, "PBEsol": -2.13, "LDA": -2.338, "one-shot HSE06": -2.21}], "agreement": {"margin": 0.03, "all methods": {"on_each_member's_sign": {"agree": 3, "disagree": 0}, "on_each_pair's_order": {"agree": 3, "disagree": 0}}, "r²SCAN against r²SCAN+rVV10": {"on_each_member's_sign": {"agree": 3, "disagree": 0}, "on_each_pair's_order": {"agree": 3, "disagree": 0}, "mean_difference": 0.0203, "mean_absolute_difference_as_percent_of_the_mean_size": 1.0, "mean_absolute_difference_in_changes_between_members_as_percent_of_their_mean_size": 4.7}, "PBEsol against r²SCAN+rVV10": {"on_each_member's_sign": {"agree": 3, "disagree": 0}, "on_each_pair's_order": {"agree": 3, "disagree": 0}, "mean_difference": 0.329, "mean_absolute_difference_as_percent_of_the_mean_size": 11.1, "mean_absolute_difference_in_changes_between_members_as_percent_of_their_mean_size": 2.3}, "LDA against r²SCAN+rVV10": {"on_each_member's_sign": {"agree": 3, "disagree": 0}, "on_each_pair's_order": {"agree": 3, "disagree": 0}, "mean_difference": 0.192, "mean_absolute_difference_as_percent_of_the_mean_size": 6.5, "mean_absolute_difference_in_changes_between_members_as_percent_of_their_mean_size": 15.9}, "one-shot HSE06 against r²SCAN+rVV10": {"on_each_member's_sign": {"agree": 3, "disagree": 0}, "on_each_pair's_order": {"agree": 3, "disagree": 0}, "mean_difference": 0.18, "mean_absolute_difference_as_percent_of_the_mean_size": 6.1, "mean_absolute_difference_in_changes_between_members_as_percent_of_their_mean_size": 14.4}}}, {"quantity": "the mean surface energy of its two faces, against free NH3 and H2O at 0 K, in J/m²", "methods_and_checks": ["Single points, in VASP unless another code is named, on r²SCAN+rVV10 structures that the learned potential PET-MAD searched, at 0 K with static nuclei. One-shot HSE06 is HSE06's energy and levels on r²SCAN+rVV10's orbitals, without self-consistency. It hasn't been checked against measurements. A search with twice the effort, from another seed, found a lower form, by over 0.02 J/m², in 3 of 34 films with an ending or moved ions that keep their phase. The largest gain was 0.09 J/m², or 8% of their mean surface energy. The records give the forms so found, but a film with no such start may have missed as much."], "members": [{"member": "1 × (O replaced by NH) on each face", "note": "A film that we count as having left this phase is 0.14 J/m² lower in r²SCAN+rVV10. Any faces with which it leaves its phase are passed over, so its faces needn't be those that it has at other thicknesses. The bare film that its change counts from is only metastable, 0.30 J/m² over one that has left the phase, in r²SCAN+rVV10.", "r²SCAN+rVV10": 2.413, "r²SCAN": 2.163, "PBEsol": 1.964, "LDA": 2.223, "one-shot HSE06": 1.961, "HSE06": 1.955}, {"member": "3 × (O replaced by NH) on each face", "note": "A film that we count as having left this phase is 0.02 J/m² lower in r²SCAN+rVV10. The bare film that its change counts from is only metastable, 0.30 J/m² over one that has left the phase, in r²SCAN+rVV10.", "r²SCAN+rVV10": 3.137, "r²SCAN": 2.913, "PBEsol": 2.645, "LDA": 2.91, "one-shot HSE06": 2.651, "HSE06": 2.645}, {"member": "1 × (3 O replaced by 2 N) on each face", "note": "A film that we count as having left this phase is 0.19 J/m² lower in r²SCAN+rVV10. Any faces with which it leaves its phase are passed over, so its faces needn't be those that it has at other thicknesses. The bare film that its change counts from is only metastable, 0.30 J/m² over one that has left the phase, in r²SCAN+rVV10.", "r²SCAN+rVV10": 3.997, "r²SCAN": 3.692, "PBEsol": 3.376, "LDA": 3.785, "one-shot HSE06": 3.348, "HSE06": 3.343}], "agreement": {"margin": 0.02, "all methods": {"on_each_member's_sign": {"agree": 3, "disagree": 0}, "on_each_pair's_order": {"agree": 3, "disagree": 0}}, "r²SCAN against r²SCAN+rVV10": {"on_each_member's_sign": {"agree": 3, "disagree": 0}, "on_each_pair's_order": {"agree": 3, "disagree": 0}, "mean_difference": -0.26, "mean_absolute_difference_as_percent_of_the_mean_size": 8.2, "mean_absolute_difference_in_changes_between_members_as_percent_of_their_mean_size": 5.1}, "PBEsol against r²SCAN+rVV10": {"on_each_member's_sign": {"agree": 3, "disagree": 0}, "on_each_pair's_order": {"agree": 3, "disagree": 0}, "mean_difference": -0.521, "mean_absolute_difference_as_percent_of_the_mean_size": 16.4, "mean_absolute_difference_in_changes_between_members_as_percent_of_their_mean_size": 10.9}, "LDA against r²SCAN+rVV10": {"on_each_member's_sign": {"agree": 3, "disagree": 0}, "on_each_pair's_order": {"agree": 3, "disagree": 0}, "mean_difference": -0.21, "mean_absolute_difference_as_percent_of_the_mean_size": 6.6, "mean_absolute_difference_in_changes_between_members_as_percent_of_their_mean_size": 2.3}, "one-shot HSE06 against r²SCAN+rVV10": {"on_each_member's_sign": {"agree": 3, "disagree": 0}, "on_each_pair's_order": {"agree": 3, "disagree": 0}, "mean_difference": -0.529, "mean_absolute_difference_as_percent_of_the_mean_size": 16.6, "mean_absolute_difference_in_changes_between_members_as_percent_of_their_mean_size": 12.4}, "HSE06 against r²SCAN+rVV10": {"on_each_member's_sign": {"agree": 3, "disagree": 0}, "on_each_pair's_order": {"agree": 3, "disagree": 0}, "mean_difference": -0.535, "mean_absolute_difference_as_percent_of_the_mean_size": 16.8, "mean_absolute_difference_in_changes_between_members_as_percent_of_their_mean_size": 12.4}}}, {"quantity": "the film's energy over the compound's usual crystal, against free NH3 and H2O at 0 K, in meV per cation", "methods_and_checks": ["Single points, in VASP unless another code is named, on r²SCAN+rVV10 structures that the learned potential PET-MAD searched, at 0 K with static nuclei. One-shot HSE06 is HSE06's energy and levels on r²SCAN+rVV10's orbitals, without self-consistency. It hasn't been checked against measurements. A search with twice the effort, from another seed, found a lower form, by over 0.02 J/m², in 3 of 34 films with an ending or moved ions that keep their phase. The largest gain was 0.09 J/m², or 8% of their mean surface energy. The records give the forms so found, but a film with no such start may have missed as much."], "members": [{"member": "1 × (O replaced by NH) on each face", "note": "A film that we count as having left this phase is 0.14 J/m² lower in r²SCAN+rVV10. Any faces with which it leaves its phase are passed over, so its faces needn't be those that it has at other thicknesses. The bare film that its change counts from is only metastable, 0.30 J/m² over one that has left the phase, in r²SCAN+rVV10.", "r²SCAN+rVV10": 812.4, "r²SCAN": 761.3, "PBEsol": 692.1, "LDA": 745.2, "one-shot HSE06": 711.7, "HSE06": 709.3}, {"member": "3 × (O replaced by NH) on each face", "note": "A film that we count as having left this phase is 0.02 J/m² lower in r²SCAN+rVV10. The bare film that its change counts from is only metastable, 0.30 J/m² over one that has left the phase, in r²SCAN+rVV10.", "r²SCAN+rVV10": 1017.9, "r²SCAN": 973.9, "PBEsol": 885.2, "LDA": 940.1, "one-shot HSE06": 907.5, "HSE06": 905.1}, {"member": "1 × (3 O replaced by 2 N) on each face", "note": "A film that we count as having left this phase is 0.19 J/m² lower in r²SCAN+rVV10. Any faces with which it leaves its phase are passed over, so its faces needn't be those that it has at other thicknesses. The bare film that its change counts from is only metastable, 0.30 J/m² over one that has left the phase, in r²SCAN+rVV10.", "r²SCAN+rVV10": 1261.9, "r²SCAN": 1194.9, "PBEsol": 1092.6, "LDA": 1188.4, "one-shot HSE06": 1105.3, "HSE06": 1103.2}], "agreement": {"margin": 3.0, "all methods": {"on_each_member's_sign": {"agree": 3, "disagree": 0}, "on_each_pair's_order": {"agree": 3, "disagree": 0}}, "r²SCAN against r²SCAN+rVV10": {"on_each_member's_sign": {"agree": 3, "disagree": 0}, "on_each_pair's_order": {"agree": 3, "disagree": 0}, "mean_difference": -54.0, "mean_absolute_difference_as_percent_of_the_mean_size": 5.2, "mean_absolute_difference_in_changes_between_members_as_percent_of_their_mean_size": 5.1}, "PBEsol against r²SCAN+rVV10": {"on_each_member's_sign": {"agree": 3, "disagree": 0}, "on_each_pair's_order": {"agree": 3, "disagree": 0}, "mean_difference": -141.0, "mean_absolute_difference_as_percent_of_the_mean_size": 13.7, "mean_absolute_difference_in_changes_between_members_as_percent_of_their_mean_size": 10.9}, "LDA against r²SCAN+rVV10": {"on_each_member's_sign": {"agree": 3, "disagree": 0}, "on_each_pair's_order": {"agree": 3, "disagree": 0}, "mean_difference": -72.8, "mean_absolute_difference_as_percent_of_the_mean_size": 7.1, "mean_absolute_difference_in_changes_between_members_as_percent_of_their_mean_size": 2.4}, "one-shot HSE06 against r²SCAN+rVV10": {"on_each_member's_sign": {"agree": 3, "disagree": 0}, "on_each_pair's_order": {"agree": 3, "disagree": 0}, "mean_difference": -123.0, "mean_absolute_difference_as_percent_of_the_mean_size": 11.9, "mean_absolute_difference_in_changes_between_members_as_percent_of_their_mean_size": 12.4}, "HSE06 against r²SCAN+rVV10": {"on_each_member's_sign": {"agree": 3, "disagree": 0}, "on_each_pair's_order": {"agree": 3, "disagree": 0}, "mean_difference": -125.0, "mean_absolute_difference_as_percent_of_the_mean_size": 12.1, "mean_absolute_difference_in_changes_between_members_as_percent_of_their_mean_size": 12.4}}}, {"quantity": "the energy of the change from the bare film, against free NH3 and H2O at 0 K, in eV for each (O replaced by NH)", "methods_and_checks": ["Single points, in VASP unless another code is named, on r²SCAN+rVV10 structures that the learned potential PET-MAD searched, at 0 K with static nuclei. One-shot HSE06 is HSE06's energy and levels on r²SCAN+rVV10's orbitals, without self-consistency. It hasn't been checked against measurements. A search with twice the effort, from another seed, found a lower form, by over 0.02 J/m², in 3 of 34 films with an ending or moved ions that keep their phase. The largest gain was 0.09 J/m², or 8% of their mean surface energy. The records give the forms so found, but a film with no such start may have missed as much."], "members": [{"member": "1 × (O replaced by NH) on each face", "note": "A film that we count as having left this phase is 0.14 J/m² lower in r²SCAN+rVV10. Any faces with which it leaves its phase are passed over, so its faces needn't be those that it has at other thicknesses. The bare film that its change counts from is only metastable, 0.30 J/m² over one that has left the phase, in r²SCAN+rVV10.", "r²SCAN+rVV10": 0.739, "r²SCAN": 0.747, "PBEsol": 0.591, "LDA": 0.704, "one-shot HSE06": 0.607, "HSE06": 0.607}, {"member": "3 × (O replaced by NH) on each face", "note": "A film that we count as having left this phase is 0.02 J/m² lower in r²SCAN+rVV10. The bare film that its change counts from is only metastable, 0.30 J/m² over one that has left the phase, in r²SCAN+rVV10.", "r²SCAN+rVV10": 0.794, "r²SCAN": 0.816, "PBEsol": 0.712, "LDA": 0.754, "one-shot HSE06": 0.725, "HSE06": 0.725}], "agreement": {"margin": 0.03, "all methods": {"on_each_member's_sign": {"agree": 2, "disagree": 0}, "on_each_pair's_order": {"agree": 1, "disagree": 0}}, "r²SCAN against r²SCAN+rVV10": {"on_each_member's_sign": {"agree": 2, "disagree": 0}, "on_each_pair's_order": {"agree": 1, "disagree": 0}, "mean_difference": 0.015, "mean_absolute_difference_as_percent_of_the_mean_size": 2.0, "mean_absolute_difference_in_changes_between_members_as_percent_of_their_mean_size": 25.5}, "PBEsol against r²SCAN+rVV10": {"on_each_member's_sign": {"agree": 2, "disagree": 0}, "on_each_pair's_order": {"agree": 1, "disagree": 0}, "mean_difference": -0.115, "mean_absolute_difference_as_percent_of_the_mean_size": 15.0, "mean_absolute_difference_in_changes_between_members_as_percent_of_their_mean_size": 120.0}, "LDA against r²SCAN+rVV10": {"on_each_member's_sign": {"agree": 2, "disagree": 0}, "on_each_pair's_order": {"agree": 1, "disagree": 0}, "mean_difference": -0.0375, "mean_absolute_difference_as_percent_of_the_mean_size": 4.9, "mean_absolute_difference_in_changes_between_members_as_percent_of_their_mean_size": 9.1}, "one-shot HSE06 against r²SCAN+rVV10": {"on_each_member's_sign": {"agree": 2, "disagree": 0}, "on_each_pair's_order": {"agree": 1, "disagree": 0}, "mean_difference": -0.101, "mean_absolute_difference_as_percent_of_the_mean_size": 13.1, "mean_absolute_difference_in_changes_between_members_as_percent_of_their_mean_size": 114.5}, "HSE06 against r²SCAN+rVV10": {"on_each_member's_sign": {"agree": 2, "disagree": 0}, "on_each_pair's_order": {"agree": 1, "disagree": 0}, "mean_difference": -0.101, "mean_absolute_difference_as_percent_of_the_mean_size": 13.1, "mean_absolute_difference_in_changes_between_members_as_percent_of_their_mean_size": 114.5}}}, {"quantity": "the mean surface energy of its two faces, against free O2 at 0 K, in J/m²", "methods_and_checks": ["Single points, in VASP unless another code is named, on r²SCAN+rVV10 structures that the learned potential PET-MAD searched, at 0 K with static nuclei. One-shot HSE06 is HSE06's energy and levels on r²SCAN+rVV10's orbitals, without self-consistency. It hasn't been checked against measurements. A search with twice the effort, from another seed, found a lower form, by over 0.02 J/m², in 3 of 34 films with an ending or moved ions that keep their phase. The largest gain was 0.09 J/m², or 8% of their mean surface energy. The records give the forms so found, but a film with no such start may have missed as much."], "members": [{"member": "1 × (O added as a peroxide) on each face", "note": "A film that we count as having left this phase is 0.02 J/m² lower in r²SCAN+rVV10. The bare film that its change counts from is only metastable, 0.30 J/m² over one that has left the phase, in r²SCAN+rVV10.", "r²SCAN+rVV10": 1.765, "r²SCAN": 1.549, "PBEsol": 1.398, "LDA": 1.525, "one-shot HSE06": 1.477, "HSE06": 1.474}, {"member": "3 × (O added as a peroxide) on each face", "note": "A film that we count as having left this phase is 0.08 J/m² lower in r²SCAN+rVV10. The bare film that its change counts from is only metastable, 0.30 J/m² over one that has left the phase, in r²SCAN+rVV10.", "r²SCAN+rVV10": 2.361, "r²SCAN": 2.233, "PBEsol": 1.962, "LDA": 1.85, "one-shot HSE06": 2.277}], "agreement": {"margin": 0.02, "all methods": {"on_each_member's_sign": {"agree": 2, "disagree": 0}, "on_each_pair's_order": {"agree": 1, "disagree": 0}}, "r²SCAN against r²SCAN+rVV10": {"on_each_member's_sign": {"agree": 2, "disagree": 0}, "on_each_pair's_order": {"agree": 1, "disagree": 0}, "mean_difference": -0.172, "mean_absolute_difference_as_percent_of_the_mean_size": 8.3, "mean_absolute_difference_in_changes_between_members_as_percent_of_their_mean_size": 14.8}, "PBEsol against r²SCAN+rVV10": {"on_each_member's_sign": {"agree": 2, "disagree": 0}, "on_each_pair's_order": {"agree": 1, "disagree": 0}, "mean_difference": -0.383, "mean_absolute_difference_as_percent_of_the_mean_size": 18.6, "mean_absolute_difference_in_changes_between_members_as_percent_of_their_mean_size": 5.4}, "LDA against r²SCAN+rVV10": {"on_each_member's_sign": {"agree": 2, "disagree": 0}, "on_each_pair's_order": {"agree": 1, "disagree": 0}, "mean_difference": -0.376, "mean_absolute_difference_as_percent_of_the_mean_size": 18.2, "mean_absolute_difference_in_changes_between_members_as_percent_of_their_mean_size": 45.5}, "one-shot HSE06 against r²SCAN+rVV10": {"on_each_member's_sign": {"agree": 2, "disagree": 0}, "on_each_pair's_order": {"agree": 1, "disagree": 0}, "mean_difference": -0.186, "mean_absolute_difference_as_percent_of_the_mean_size": 9.0, "mean_absolute_difference_in_changes_between_members_as_percent_of_their_mean_size": 34.2}}}, {"quantity": "the film's energy over the compound's usual crystal, against free O2 at 0 K, in meV per cation", "methods_and_checks": ["Single points, in VASP unless another code is named, on r²SCAN+rVV10 structures that the learned potential PET-MAD searched, at 0 K with static nuclei. One-shot HSE06 is HSE06's energy and levels on r²SCAN+rVV10's orbitals, without self-consistency. It hasn't been checked against measurements. A search with twice the effort, from another seed, found a lower form, by over 0.02 J/m², in 3 of 34 films with an ending or moved ions that keep their phase. The largest gain was 0.09 J/m², or 8% of their mean surface energy. The records give the forms so found, but a film with no such start may have missed as much."], "members": [{"member": "1 × (O added as a peroxide) on each face", "note": "A film that we count as having left this phase is 0.02 J/m² lower in r²SCAN+rVV10. The bare film that its change counts from is only metastable, 0.30 J/m² over one that has left the phase, in r²SCAN+rVV10.", "r²SCAN+rVV10": 628.5, "r²SCAN": 586.9, "PBEsol": 531.4, "LDA": 547.2, "one-shot HSE06": 574.5, "HSE06": 572.8}, {"member": "3 × (O added as a peroxide) on each face", "note": "A film that we count as having left this phase is 0.08 J/m² lower in r²SCAN+rVV10. The bare film that its change counts from is only metastable, 0.30 J/m² over one that has left the phase, in r²SCAN+rVV10.", "r²SCAN+rVV10": 797.5, "r²SCAN": 781.1, "PBEsol": 691.5, "LDA": 639.5, "one-shot HSE06": 801.5}], "agreement": {"margin": 3.0, "all methods": {"on_each_member's_sign": {"agree": 2, "disagree": 0}, "on_each_pair's_order": {"agree": 1, "disagree": 0}}, "r²SCAN against r²SCAN+rVV10": {"on_each_member's_sign": {"agree": 2, "disagree": 0}, "on_each_pair's_order": {"agree": 1, "disagree": 0}, "mean_difference": -29.0, "mean_absolute_difference_as_percent_of_the_mean_size": 4.1, "mean_absolute_difference_in_changes_between_members_as_percent_of_their_mean_size": 14.9}, "PBEsol against r²SCAN+rVV10": {"on_each_member's_sign": {"agree": 2, "disagree": 0}, "on_each_pair's_order": {"agree": 1, "disagree": 0}, "mean_difference": -102.0, "mean_absolute_difference_as_percent_of_the_mean_size": 14.2, "mean_absolute_difference_in_changes_between_members_as_percent_of_their_mean_size": 5.3}, "LDA against r²SCAN+rVV10": {"on_each_member's_sign": {"agree": 2, "disagree": 0}, "on_each_pair's_order": {"agree": 1, "disagree": 0}, "mean_difference": -120.0, "mean_absolute_difference_as_percent_of_the_mean_size": 16.8, "mean_absolute_difference_in_changes_between_members_as_percent_of_their_mean_size": 45.4}, "one-shot HSE06 against r²SCAN+rVV10": {"on_each_member's_sign": {"agree": 2, "disagree": 0}, "on_each_pair's_order": {"agree": 1, "disagree": 0}, "mean_difference": -25.0, "mean_absolute_difference_as_percent_of_the_mean_size": 4.1, "mean_absolute_difference_in_changes_between_members_as_percent_of_their_mean_size": 34.3}}}, {"quantity": "the energy of the change from the bare film, against free O2 at 0 K, in eV for each (O added as a peroxide)", "methods_and_checks": ["Single points, in VASP unless another code is named, on r²SCAN+rVV10 structures that the learned potential PET-MAD searched, at 0 K with static nuclei. One-shot HSE06 is HSE06's energy and levels on r²SCAN+rVV10's orbitals, without self-consistency. It hasn't been checked against measurements. A search with twice the effort, from another seed, found a lower form, by over 0.02 J/m², in 3 of 34 films with an ending or moved ions that keep their phase. The largest gain was 0.09 J/m², or 8% of their mean surface energy. The records give the forms so found, but a film with no such start may have missed as much."], "members": [{"member": "1 × (O added as a peroxide) on each face", "note": "A film that we count as having left this phase is 0.02 J/m² lower in r²SCAN+rVV10. The bare film that its change counts from is only metastable, 0.30 J/m² over one that has left the phase, in r²SCAN+rVV10.", "r²SCAN+rVV10": -0.732, "r²SCAN": -0.648, "PBEsol": -0.694, "LDA": -0.88, "one-shot HSE06": -0.491, "HSE06": -0.485}, {"member": "3 × (O added as a peroxide) on each face", "note": "A film that we count as having left this phase is 0.08 J/m² lower in r²SCAN+rVV10. The bare film that its change counts from is only metastable, 0.30 J/m² over one that has left the phase, in r²SCAN+rVV10.", "r²SCAN+rVV10": 0.207, "r²SCAN": 0.302, "PBEsol": 0.196, "LDA": -0.047, "one-shot HSE06": 0.442}], "agreement": {"margin": 0.03, "all methods": {"on_each_member's_sign": {"agree": 1, "disagree": 1}, "on_each_pair's_order": {"agree": 1, "disagree": 0}}, "r²SCAN against r²SCAN+rVV10": {"on_each_member's_sign": {"agree": 2, "disagree": 0}, "on_each_pair's_order": {"agree": 1, "disagree": 0}, "mean_difference": 0.0895, "mean_absolute_difference_as_percent_of_the_mean_size": 19.1, "mean_absolute_difference_in_changes_between_members_as_percent_of_their_mean_size": 1.2}, "PBEsol against r²SCAN+rVV10": {"on_each_member's_sign": {"agree": 2, "disagree": 0}, "on_each_pair's_order": {"agree": 1, "disagree": 0}, "mean_difference": 0.0135, "mean_absolute_difference_as_percent_of_the_mean_size": 5.2, "mean_absolute_difference_in_changes_between_members_as_percent_of_their_mean_size": 5.2}, "LDA against r²SCAN+rVV10": {"on_each_member's_sign": {"agree": 1, "disagree": 1}, "on_each_pair's_order": {"agree": 1, "disagree": 0}, "mean_difference": -0.201, "mean_absolute_difference_as_percent_of_the_mean_size": 42.8, "mean_absolute_difference_in_changes_between_members_as_percent_of_their_mean_size": 11.3}, "one-shot HSE06 against r²SCAN+rVV10": {"on_each_member's_sign": {"agree": 2, "disagree": 0}, "on_each_pair's_order": {"agree": 1, "disagree": 0}, "mean_difference": 0.238, "mean_absolute_difference_as_percent_of_the_mean_size": 50.7, "mean_absolute_difference_in_changes_between_members_as_percent_of_their_mean_size": 0.6}}}]}